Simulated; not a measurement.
{"material": "I in Co at 750 K", "family": "solutes at the grain boundaries of liners, plugs and other chip metals", "design": {"metal": "Co", "solute": "I", "kelvin": 750}, "subject": "A solute's segregation to high-angle grain boundaries of a metal", "method": "The DFT code: r²SCAN with PAW at 420 eV and Gaussian smearing of 0.2 eV, extrapolated to none, with spin where the host is Co, and a starting spin on solutes that may keep one. One solute lies in a crystal of 96 to 128 atoms, or at one of three high-angle boundaries in a periodic bicrystal of 80 to 112. The learned potential PET-OMat (or PET-MAD, for Ti, and for O and F in Co, Mo and W) picks up to four sites at each, and DFT relaxes them. The boundaries' widths, the harmonic vibrations and the thermal expansion come from such a potential. White and Coghlan's isotherm combines the sites. Each energy is corrected, from DFT's stress, for the strain that the cell would release if the grain could swell or the boundary widen. The boundary's stiffness is the potential's.", "check_against_measurements": {"summary": "No usable free energy of one solute was found measured in any of these metals, so the checks are on others. On fourteen pairs in Cu, Ni, Al, Pt and Nb, the change between two solutes was 0.28 eV off, against 0.46 for predicting no change, and on ten in Fe it was 0.55 against 0.35, mostly since P and S were 1.1 and 0.7 eV too strong, with nearly every large change in the right direction. The measured values were about 0.6 of ours, so the error grows with the strength. Four pairs in hcp metals were checked, which is too few for a verdict. Ca and Y in Mg (−0.37 and −0.25 eV) were near the −0.32 and −0.27 that we derived from single boundaries' profiles (Mouhib 2024, whose own value from the peak is about −0.16, and Robson 2016). Co and Cr in Zr were too strong by 1.2 and 0.5 eV, against tracer diffusion's −0.07 and 0 (Corvalán Moya 2007), and the cause is unchecked. In an as-grown Ru film, which needn't be at equilibrium, one impurity that segregates in our calculation wasn't enriched at the boundaries (Wang and co-workers). Nothing checks the deepest site or the added volume, and the clean boundaries' energies, which the reports print, failed a check against hot metals, by threefold in W and Mo.", "properties": {"free energy of segregation to the boundaries": {"bar": "unchecked", "least_change_taken_as_resolved": "0.7 eV"}}, "failed": {"a clean boundary's energy": "an error in a change of 0.60 in the logarithm, against a bar of 0.30 and 0.50 for predicting no change"}}, "limits": "Three ordered boundaries stand for a polycrystal's. The sites fill independently, so solutes neither attract nor repel one another, beyond their own images 5 to 10 Å away. Whether the solute would dissolve or precipitate isn't tested. A site is set aside if the boundary rebuilds around it and stays so without the solute. In the small cell one grain can slide about 1 Å towards a solute. Such sites are kept, and their number is rough. A solute with no preference comes out near −0.05 eV, since the sites that are counted can make several monolayers. The boundaries in Ti, hcp Co and Au include twins or other boundaries of low energy, since some that are more general rebuild in the potential. r²SCAN in the DFT code gives hcp Co a fault of −75 mJ/m², against a measured 27 (Korner 1983), and magnetises Pd, which is held nonmagnetic here. The causes are unchecked. A solute with spin starts from one state in each cell, and no lower one is sought. In test cells of non-magnetic metals, of which only Cu's had a grain boundary, other starts lowered none by more than 0.13 eV, except Co in Au (0.7 eV). At the twist boundaries of Ti and hcp Co, the k-mesh lacks some of the cell's symmetry along its long axis, which the DFT code may warn of. The effect wasn't measured.", "values": [{"property": "volume that one dissolved atom adds", "value": 10.242, "unit": "Å³"}, {"property": "free energy of segregation to the boundaries", "value": -1.43, "unit": "eV"}, {"property": "segregation energy at the deepest site that was calculated", "value": -1.499, "unit": "eV"}], "free_energy_of_segregation_eV_by_kelvin": {"400": -1.419, "500": -1.421, "600": -1.424, "700": -1.427, "800": -1.432, "900": -1.437}, "report": "Co is fcc here, with a = 3.514 Å and a bulk modulus of 210 GPa, and is ferromagnetic, with 1.95 µB an atom.\nIn the grain, I (in place of one Co, 12 neighbours at 2.60 Å and the next at 3.53) changes the volume by +10.24 Å³, or +94% of one Co atom's. The learned potential PET-OMat relaxed that cell, and r²SCAN relaxed it further.\nThe energy to move one I from the grain to each site, without vibrations, so that a negative one attracts it. The learned potential PET-OMat picked and first relaxed these sites, and r²SCAN in the DFT code relaxed them further wherever its forces asked for that. A site's number names a place in that clean boundary, and is the same for every solute in this metal. Its count can take in other sites that are nearly alike.\n  Σ5(210) tilt, clean 1.48 J/m² at 0 K:\n    -1.50 eV, counted as 7.2 sites/nm² (in place of one Co, 0.1 Å from site 3, 12 neighbours at 2.62–2.76 Å and the next at 3.51)\n    -1.40 eV, counted as 14.5 sites/nm² (in place of one Co, 0.1 Å from site 1, with like sites only 2.18 Å apart, 10 neighbours at 2.34–2.86 Å and the next at 3.41)\n    -1.15 eV, counted as 14.5 sites/nm² (in place of one Co, 0.3 Å from site 2, 12 neighbours at 2.52–3.12 Å and the next at 3.38)\n  Σ5(310) tilt, clean 1.42 J/m² at 0 K:\n    -1.39 eV, counted as 5.1 sites/nm² (in place of one Co, 0.2 Å from site 2, 14 neighbours at 2.60–3.08 Å and the next at 3.40)\n    -1.34 eV, counted as 10.2 sites/nm² (in place of one Co, 0.1 Å from site 3, with like sites only 2.21 Å apart, 10 neighbours at 2.36–2.80 Å and the next at 3.41)\n    -1.07 eV, counted as 5.1 sites/nm² (in place of one Co, 0.1 Å from site 1, 10 neighbours at 2.49–2.75 Å and the next at 3.43)\n  Σ5(100) twist, clean 1.22 J/m² at 0 K:\n    -1.26 eV, counted as 13.0 sites/nm² (in place of one Co, 0.2 Å from site 3, 10 neighbours at 2.47–2.79 Å and the next at 3.40)\n    -1.15 eV, counted as 3.2 sites/nm² (in place of one Co, 0.1 Å from site 5, 12 neighbours at 2.63–2.72 Å and the next at 3.43)\n    -1.13 eV, counted as 3.2 sites/nm² (in place of one Co, 0.2 Å from site 5, 12 neighbours at 2.52–2.84 Å and the next at 3.42)\nTo the three boundaries together, at 750 K and a quarter of a monolayer, the free energy of segregation is -1.43 eV. It would be -1.38 without the vibrations and thermal expansion, which are the learned potential's, on the structures that it relaxed.", "cells": [{"cell": "clean grain", "dft_version": "0.2.0", "k_mesh": [6, 6, 6], "energy_eV": -554207.6411889852, "stress_GPa": [[0.1289, 0.0, -0.0], [0.0, 0.1289, 0.0], [-0.0, 0.0, 0.1289]], "total_site_moment_bohr_magnetons": 210.28, "start_made_by": "the ideal lattice", "start_angstrom": {"symbols": ["Co", "Co", "Co", "Co", "Co", "Co", "Co", "Co", "Co", "Co", "Co", "Co", "Co", "Co", "Co", "Co", "Co", "Co", "Co", "Co", "Co", "Co", "Co", "Co", "Co", "Co", "Co", "Co", "Co", "Co", "Co", "Co", "Co", "Co", "Co", "Co", "Co", "Co", "Co", "Co", "Co", "Co", "Co", "Co", "Co", "Co", "Co", "Co", "Co", "Co", "Co", "Co", "Co", "Co", "Co", "Co", "Co", "Co", "Co", "Co", "Co", "Co", "Co", "Co", "Co", "Co", "Co", "Co", "Co", "Co", "Co", "Co", "Co", "Co", "Co", "Co", "Co", "Co", "Co", "Co", "Co", "Co", "Co", "Co", "Co", "Co", "Co", "Co", "Co", "Co", "Co", "Co", "Co", "Co", "Co", "Co", "Co", "Co", "Co", "Co", "Co", "Co", "Co", "Co", "Co", "Co", "Co", "Co"], "cell": [[10.5414, 0.0, 0.0], [0.0, 10.5414, 0.0], [0.0, 0.0, 10.5414]], "positions": [[0.0, 0.0, 0.0], [0.0, 1.7569, 1.7569], [1.7569, 0.0, 1.7569], [1.7569, 1.7569, 0.0], [0.0, 0.0, 3.5138], [0.0, 1.7569, 5.2707], [1.7569, 0.0, 5.2707], [1.7569, 1.7569, 3.5138], [0.0, 0.0, 7.0276], [0.0, 1.7569, 8.7845], [1.7569, 0.0, 8.7845], [1.7569, 1.7569, 7.0276], [0.0, 3.5138, 0.0], [0.0, 5.2707, 1.7569], [1.7569, 3.5138, 1.7569], [1.7569, 5.2707, 0.0], [0.0, 3.5138, 3.5138], [0.0, 5.2707, 5.2707], [1.7569, 3.5138, 5.2707], [1.7569, 5.2707, 3.5138], [0.0, 3.5138, 7.0276], [0.0, 5.2707, 8.7845], [1.7569, 3.5138, 8.7845], [1.7569, 5.2707, 7.0276], [0.0, 7.0276, 0.0], [0.0, 8.7845, 1.7569], [1.7569, 7.0276, 1.7569], [1.7569, 8.7845, 0.0], [0.0, 7.0276, 3.5138], [0.0, 8.7845, 5.2707], [1.7569, 7.0276, 5.2707], [1.7569, 8.7845, 3.5138], [0.0, 7.0276, 7.0276], [0.0, 8.7845, 8.7845], [1.7569, 7.0276, 8.7845], [1.7569, 8.7845, 7.0276], [3.5138, 0.0, 0.0], [3.5138, 1.7569, 1.7569], [5.2707, 0.0, 1.7569], [5.2707, 1.7569, 0.0], [3.5138, 0.0, 3.5138], [3.5138, 1.7569, 5.2707], [5.2707, 0.0, 5.2707], [5.2707, 1.7569, 3.5138], [3.5138, 0.0, 7.0276], [3.5138, 1.7569, 8.7845], [5.2707, 0.0, 8.7845], [5.2707, 1.7569, 7.0276], [3.5138, 3.5138, 0.0], [3.5138, 5.2707, 1.7569], [5.2707, 3.5138, 1.7569], [5.2707, 5.2707, 0.0], [3.5138, 3.5138, 3.5138], [3.5138, 5.2707, 5.2707], [5.2707, 3.5138, 5.2707], [5.2707, 5.2707, 3.5138], [3.5138, 3.5138, 7.0276], [3.5138, 5.2707, 8.7845], [5.2707, 3.5138, 8.7845], [5.2707, 5.2707, 7.0276], [3.5138, 7.0276, 0.0], [3.5138, 8.7845, 1.7569], [5.2707, 7.0276, 1.7569], [5.2707, 8.7845, 0.0], [3.5138, 7.0276, 3.5138], [3.5138, 8.7845, 5.2707], [5.2707, 7.0276, 5.2707], [5.2707, 8.7845, 3.5138], [3.5138, 7.0276, 7.0276], [3.5138, 8.7845, 8.7845], [5.2707, 7.0276, 8.7845], [5.2707, 8.7845, 7.0276], [7.0276, 0.0, 0.0], [7.0276, 1.7569, 1.7569], [8.7845, 0.0, 1.7569], [8.7845, 1.7569, 0.0], [7.0276, 0.0, 3.5138], [7.0276, 1.7569, 5.2707], [8.7845, 0.0, 5.2707], [8.7845, 1.7569, 3.5138], [7.0276, 0.0, 7.0276], [7.0276, 1.7569, 8.7845], [8.7845, 0.0, 8.7845], [8.7845, 1.7569, 7.0276], [7.0276, 3.5138, 0.0], [7.0276, 5.2707, 1.7569], [8.7845, 3.5138, 1.7569], [8.7845, 5.2707, 0.0], [7.0276, 3.5138, 3.5138], [7.0276, 5.2707, 5.2707], [8.7845, 3.5138, 5.2707], [8.7845, 5.2707, 3.5138], [7.0276, 3.5138, 7.0276], [7.0276, 5.2707, 8.7845], [8.7845, 3.5138, 8.7845], [8.7845, 5.2707, 7.0276], [7.0276, 7.0276, 0.0], [7.0276, 8.7845, 1.7569], [8.7845, 7.0276, 1.7569], [8.7845, 8.7845, 0.0], [7.0276, 7.0276, 3.5138], [7.0276, 8.7845, 5.2707], [8.7845, 7.0276, 5.2707], [8.7845, 8.7845, 3.5138], [7.0276, 7.0276, 7.0276], [7.0276, 8.7845, 8.7845], [8.7845, 7.0276, 8.7845], [8.7845, 8.7845, 7.0276]]}, "relaxed_by_dft_angstrom": {"symbols": ["Co", "Co", "Co", "Co", "Co", "Co", "Co", "Co", "Co", "Co", "Co", "Co", "Co", "Co", "Co", "Co", "Co", "Co", "Co", "Co", "Co", "Co", "Co", "Co", "Co", "Co", "Co", "Co", "Co", "Co", "Co", "Co", "Co", "Co", "Co", "Co", "Co", "Co", "Co", "Co", "Co", "Co", "Co", "Co", "Co", "Co", "Co", "Co", "Co", "Co", "Co", "Co", "Co", "Co", "Co", "Co", "Co", "Co", "Co", "Co", "Co", "Co", "Co", "Co", "Co", "Co", "Co", "Co", "Co", "Co", "Co", "Co", "Co", "Co", "Co", "Co", "Co", "Co", "Co", "Co", "Co", "Co", "Co", "Co", "Co", "Co", "Co", "Co", "Co", "Co", "Co", "Co", "Co", "Co", "Co", "Co", "Co", "Co", "Co", "Co", "Co", "Co", "Co", "Co", "Co", "Co", "Co", "Co"], "cell": [[10.5414, 0.0, 0.0], [0.0, 10.5414, 0.0], [0.0, 0.0, 10.5414]], "positions": [[0.0, 0.0, 0.0], [0.0, 1.7569, 1.7569], [1.7569, 0.0, 1.7569], [1.7569, 1.7569, 0.0], [0.0, 0.0, 3.5138], [0.0, 1.7569, 5.2707], [1.7569, 0.0, 5.2707], [1.7569, 1.7569, 3.5138], [0.0, 0.0, 7.0276], [0.0, 1.7569, 8.7845], [1.7569, 0.0, 8.7845], [1.7569, 1.7569, 7.0276], [0.0, 3.5138, 0.0], [0.0, 5.2707, 1.7569], [1.7569, 3.5138, 1.7569], [1.7569, 5.2707, 0.0], [0.0, 3.5138, 3.5138], [0.0, 5.2707, 5.2707], [1.7569, 3.5138, 5.2707], [1.7569, 5.2707, 3.5138], [0.0, 3.5138, 7.0276], [0.0, 5.2707, 8.7845], [1.7569, 3.5138, 8.7845], [1.7569, 5.2707, 7.0276], [0.0, 7.0276, 0.0], [0.0, 8.7845, 1.7569], [1.7569, 7.0276, 1.7569], [1.7569, 8.7845, 0.0], [0.0, 7.0276, 3.5138], [0.0, 8.7845, 5.2707], [1.7569, 7.0276, 5.2707], [1.7569, 8.7845, 3.5138], [0.0, 7.0276, 7.0276], [0.0, 8.7845, 8.7845], [1.7569, 7.0276, 8.7845], [1.7569, 8.7845, 7.0276], [3.5138, 0.0, 0.0], [3.5138, 1.7569, 1.7569], [5.2707, 0.0, 1.7569], [5.2707, 1.7569, 0.0], [3.5138, 0.0, 3.5138], [3.5138, 1.7569, 5.2707], [5.2707, 0.0, 5.2707], [5.2707, 1.7569, 3.5138], [3.5138, 0.0, 7.0276], [3.5138, 1.7569, 8.7845], [5.2707, 0.0, 8.7845], [5.2707, 1.7569, 7.0276], [3.5138, 3.5138, 0.0], [3.5138, 5.2707, 1.7569], [5.2707, 3.5138, 1.7569], [5.2707, 5.2707, 0.0], [3.5138, 3.5138, 3.5138], [3.5138, 5.2707, 5.2707], [5.2707, 3.5138, 5.2707], [5.2707, 5.2707, 3.5138], [3.5138, 3.5138, 7.0276], [3.5138, 5.2707, 8.7845], [5.2707, 3.5138, 8.7845], [5.2707, 5.2707, 7.0276], [3.5138, 7.0276, 0.0], [3.5138, 8.7845, 1.7569], [5.2707, 7.0276, 1.7569], [5.2707, 8.7845, 0.0], [3.5138, 7.0276, 3.5138], [3.5138, 8.7845, 5.2707], [5.2707, 7.0276, 5.2707], [5.2707, 8.7845, 3.5138], [3.5138, 7.0276, 7.0276], [3.5138, 8.7845, 8.7845], [5.2707, 7.0276, 8.7845], [5.2707, 8.7845, 7.0276], [7.0276, 0.0, 0.0], [7.0276, 1.7569, 1.7569], [8.7845, 0.0, 1.7569], [8.7845, 1.7569, 0.0], [7.0276, 0.0, 3.5138], [7.0276, 1.7569, 5.2707], [8.7845, 0.0, 5.2707], [8.7845, 1.7569, 3.5138], [7.0276, 0.0, 7.0276], [7.0276, 1.7569, 8.7845], [8.7845, 0.0, 8.7845], [8.7845, 1.7569, 7.0276], [7.0276, 3.5138, 0.0], [7.0276, 5.2707, 1.7569], [8.7845, 3.5138, 1.7569], [8.7845, 5.2707, 0.0], [7.0276, 3.5138, 3.5138], [7.0276, 5.2707, 5.2707], [8.7845, 3.5138, 5.2707], [8.7845, 5.2707, 3.5138], [7.0276, 3.5138, 7.0276], [7.0276, 5.2707, 8.7845], [8.7845, 3.5138, 8.7845], [8.7845, 5.2707, 7.0276], [7.0276, 7.0276, 0.0], [7.0276, 8.7845, 1.7569], [8.7845, 7.0276, 1.7569], [8.7845, 8.7845, 0.0], [7.0276, 7.0276, 3.5138], [7.0276, 8.7845, 5.2707], [8.7845, 7.0276, 5.2707], [8.7845, 8.7845, 3.5138], [7.0276, 7.0276, 7.0276], [7.0276, 8.7845, 8.7845], [8.7845, 7.0276, 8.7845], [8.7845, 8.7845, 7.0276]]}}, {"cell": "grain with one I", "site": "in place of one Co, 12 neighbours at 2.60 Å and the next at 3.53", "energy_from_the_grain_eV": 0.0, "dft_version": "0.2.0", "k_mesh": [6, 6, 6], "energy_eV": -556599.6961599028, "stress_GPa": [[-1.7064, 0.0, -0.0], [0.0, -1.7064, -0.0], [-0.0, -0.0, -1.7064]], "total_site_moment_bohr_magnetons": 207.32, "start_made_by": "relaxation in the learned potential PET-OMat", "start_angstrom": {"symbols": ["I", "Co", "Co", "Co", "Co", "Co", "Co", "Co", "Co", "Co", "Co", "Co", "Co", "Co", "Co", "Co", "Co", "Co", "Co", "Co", "Co", "Co", "Co", "Co", "Co", "Co", "Co", "Co", "Co", "Co", "Co", "Co", "Co", "Co", "Co", "Co", "Co", "Co", "Co", "Co", "Co", "Co", "Co", "Co", "Co", "Co", "Co", "Co", "Co", "Co", "Co", "Co", "Co", "Co", "Co", "Co", "Co", "Co", "Co", "Co", "Co", "Co", "Co", "Co", "Co", "Co", "Co", "Co", "Co", "Co", "Co", "Co", "Co", "Co", "Co", "Co", "Co", "Co", "Co", "Co", "Co", "Co", "Co", "Co", "Co", "Co", "Co", "Co", "Co", "Co", "Co", "Co", "Co", "Co", "Co", "Co", "Co", "Co", "Co", "Co", "Co", "Co", "Co", "Co", "Co", "Co", "Co", "Co"], "cell": [[10.5414, 0.0, 0.0], [0.0, 10.5414, 0.0], [0.0, 0.0, 10.5414]], "positions": [[0.001141, 0.002503, 0.005775], [0.001141, 1.850538, 1.85381], [1.849176, 0.002503, 1.85381], [1.849176, 1.850538, 0.005775], [0.001141, 0.002503, 3.526733], [0.001141, 1.760598, 5.276475], [1.759236, 0.002503, 5.276475], [1.769112, 1.770474, 3.532534], [0.001141, 0.002503, 7.026217], [0.001141, 1.850538, 8.69914], [1.849176, 0.002503, 8.69914], [1.769112, 1.770474, 7.020416], [0.001141, 3.523461, 0.005775], [0.001141, 5.273203, 1.76387], [1.769112, 3.529262, 1.773746], [1.759236, 5.273203, 0.005775], [0.001141, 3.529569, 3.532841], [0.001141, 5.273203, 5.276475], [1.762773, 3.524341, 5.276475], [1.762773, 5.273203, 3.527613], [0.001141, 3.529569, 7.020109], [0.001141, 5.273203, 8.78908], [1.769112, 3.529262, 8.779204], [1.762773, 5.273203, 7.025337], [0.001141, 7.022945, 0.005775], [0.001141, 8.695868, 1.85381], [1.769112, 7.017144, 1.773746], [1.849176, 8.695868, 0.005775], [0.001141, 7.016837, 3.532841], [0.001141, 8.785808, 5.276475], [1.762773, 7.022065, 5.276475], [1.769112, 8.775932, 3.532534], [0.001141, 7.016837, 7.020109], [0.001141, 8.695868, 8.69914], [1.769112, 7.017144, 8.779204], [1.769112, 8.775932, 7.020416], [3.522099, 0.002503, 0.005775], [3.5279, 1.770474, 1.773746], [5.271841, 0.002503, 1.76387], [5.271841, 1.760598, 0.005775], [3.528207, 0.002503, 3.532841], [3.522979, 1.764134, 5.276475], [5.271841, 0.002503, 5.276475], [5.271841, 1.764134, 3.527613], [3.528207, 0.002503, 7.020109], [3.5279, 1.770474, 8.779204], [5.271841, 0.002503, 8.78908], [5.271841, 1.764134, 7.025337], [3.528207, 3.529569, 0.005775], [3.522979, 5.273203, 1.767406], [5.271841, 3.524341, 1.767406], [5.271841, 5.273203, 0.005775], [3.520959, 3.52232, 3.525592], [3.518529, 5.273203, 5.276475], [5.271841, 3.519891, 5.276475], [5.271841, 5.273203, 3.523163], [3.520959, 3.52232, 7.027358], [3.522979, 5.273203, 8.785544], [5.271841, 3.524341, 8.785544], [5.271841, 5.273203, 7.029787], [3.528207, 7.016837, 0.005775], [3.5279, 8.775932, 1.773746], [5.271841, 7.022065, 1.767406], [5.271841, 8.785808, 0.005775], [3.520959, 7.024086, 3.525592], [3.522979, 8.782272, 5.276475], [5.271841, 7.026515, 5.276475], [5.271841, 8.782272, 3.527613], [3.520959, 7.024086, 7.027358], [3.5279, 8.775932, 8.779204], [5.271841, 7.022065, 8.785544], [5.271841, 8.782272, 7.025337], [7.021584, 0.002503, 0.005775], [7.015783, 1.770474, 1.773746], [8.694506, 0.002503, 1.85381], [8.694506, 1.850538, 0.005775], [7.015475, 0.002503, 3.532841], [7.020704, 1.764134, 5.276475], [8.784446, 0.002503, 5.276475], [8.774571, 1.770474, 3.532534], [7.015475, 0.002503, 7.020109], [7.015783, 1.770474, 8.779204], [8.694506, 0.002503, 8.69914], [8.774571, 1.770474, 7.020416], [7.015475, 3.529569, 0.005775], [7.020704, 5.273203, 1.767406], [8.774571, 3.529262, 1.773746], [8.784446, 5.273203, 0.005775], [7.022724, 3.52232, 3.525592], [7.025153, 5.273203, 5.276475], [8.78091, 3.524341, 5.276475], [8.78091, 5.273203, 3.527613], [7.022724, 3.52232, 7.027358], [7.020704, 5.273203, 8.785544], [8.774571, 3.529262, 8.779204], [8.78091, 5.273203, 7.025337], [7.015475, 7.016837, 0.005775], [7.015783, 8.775932, 1.773746], [8.774571, 7.017144, 1.773746], [8.694506, 8.695868, 0.005775], [7.022724, 7.024086, 3.525592], [7.020704, 8.782272, 5.276475], [8.78091, 7.022065, 5.276475], [8.774571, 8.775932, 3.532534], [7.022724, 7.024086, 7.027358], [7.015783, 8.775932, 8.779204], [8.774571, 7.017144, 8.779204], [8.774571, 8.775932, 7.020416]]}, "relaxed_by_dft_angstrom": {"symbols": ["I", "Co", "Co", "Co", "Co", "Co", "Co", "Co", "Co", "Co", "Co", "Co", "Co", "Co", "Co", "Co", "Co", "Co", "Co", "Co", "Co", "Co", "Co", "Co", "Co", "Co", "Co", "Co", "Co", "Co", "Co", "Co", "Co", "Co", "Co", "Co", "Co", "Co", "Co", "Co", "Co", "Co", "Co", "Co", "Co", "Co", "Co", "Co", "Co", "Co", "Co", "Co", "Co", "Co", "Co", "Co", "Co", "Co", "Co", "Co", "Co", "Co", "Co", "Co", "Co", "Co", "Co", "Co", "Co", "Co", "Co", "Co", "Co", "Co", "Co", "Co", "Co", "Co", "Co", "Co", "Co", "Co", "Co", "Co", "Co", "Co", "Co", "Co", "Co", "Co", "Co", "Co", "Co", "Co", "Co", "Co", "Co", "Co", "Co", "Co", "Co", "Co", "Co", "Co", "Co", "Co", "Co", "Co"], "cell": [[10.5414, 0.0, 0.0], [0.0, 10.5414, 0.0], [0.0, 0.0, 10.5414]], "positions": [[0.001141, 0.002503, 0.005775], [0.001141, 1.840295, 1.843567], [1.838933, 0.002503, 1.843567], [1.838933, 1.840295, 0.005775], [0.001141, 0.002503, 3.534406], [0.001141, 1.767462, 5.276475], [1.7661, 0.002503, 5.276475], [1.770435, 1.771797, 3.531008], [0.001141, 0.002503, 7.018544], [0.001141, 1.840295, 8.709383], [1.838933, 0.002503, 8.709383], [1.770435, 1.771797, 7.021942], [0.001141, 3.531134, 0.005775], [0.001141, 5.273203, 1.770734], [1.770435, 3.527736, 1.775069], [1.7661, 5.273203, 0.005775], [0.001141, 3.528951, 3.532223], [0.001141, 5.273203, 5.276475], [1.76463, 3.525785, 5.276475], [1.76463, 5.273203, 3.529057], [0.001141, 3.528951, 7.020727], [0.001141, 5.273203, 8.782216], [1.770435, 3.527736, 8.777881], [1.76463, 5.273203, 7.023893], [0.001141, 7.015272, 0.005775], [0.001141, 8.706111, 1.843567], [1.770435, 7.01867, 1.775069], [1.838933, 8.706111, 0.005775], [0.001141, 7.017455, 3.532223], [0.001141, 8.778944, 5.276475], [1.76463, 7.020621, 5.276475], [1.770435, 8.774609, 3.531008], [0.001141, 7.017455, 7.020727], [0.001141, 8.706111, 8.709383], [1.770435, 7.01867, 8.777881], [1.770435, 8.774609, 7.021942], [3.529773, 0.002503, 0.005775], [3.526374, 1.771797, 1.775069], [5.271841, 0.002503, 1.770734], [5.271841, 1.767462, 0.005775], [3.527589, 0.002503, 3.532223], [3.524423, 1.765992, 5.276475], [5.271841, 0.002503, 5.276475], [5.271841, 1.765992, 3.529057], [3.527589, 0.002503, 7.020727], [3.526374, 1.771797, 8.777881], [5.271841, 0.002503, 8.782216], [5.271841, 1.765992, 7.023893], [3.527589, 3.528951, 0.005775], [3.524423, 5.273203, 1.769264], [5.271841, 3.525785, 1.769264], [5.271841, 5.273203, 0.005775], [3.522337, 3.523699, 3.526971], [3.520868, 5.273203, 5.276475], [5.271841, 3.522229, 5.276475], [5.271841, 5.273203, 3.525501], [3.522337, 3.523699, 7.025979], [3.524423, 5.273203, 8.783686], [5.271841, 3.525785, 8.783686], [5.271841, 5.273203, 7.027449], [3.527589, 7.017455, 0.005775], [3.526374, 8.774609, 1.775069], [5.271841, 7.020621, 1.769264], [5.271841, 8.778944, 0.005775], [3.522337, 7.022707, 3.526971], [3.524423, 8.780414, 5.276475], [5.271841, 7.024177, 5.276475], [5.271841, 8.780414, 3.529057], [3.522337, 7.022707, 7.025979], [3.526374, 8.774609, 8.777881], [5.271841, 7.020621, 8.783686], [5.271841, 8.780414, 7.023893], [7.01391, 0.002503, 0.005775], [7.017308, 1.771797, 1.775069], [8.704749, 0.002503, 1.843567], [8.704749, 1.840295, 0.005775], [7.016093, 0.002503, 3.532223], [7.019259, 1.765992, 5.276475], [8.777582, 0.002503, 5.276475], [8.773247, 1.771797, 3.531008], [7.016093, 0.002503, 7.020727], [7.017308, 1.771797, 8.777881], [8.704749, 0.002503, 8.709383], [8.773247, 1.771797, 7.021942], [7.016093, 3.528951, 0.005775], [7.019259, 5.273203, 1.769264], [8.773247, 3.527736, 1.775069], [8.777582, 5.273203, 0.005775], [7.021345, 3.523699, 3.526971], [7.022815, 5.273203, 5.276475], [8.779053, 3.525785, 5.276475], [8.779053, 5.273203, 3.529057], [7.021345, 3.523699, 7.025979], [7.019259, 5.273203, 8.783686], [8.773247, 3.527736, 8.777881], [8.779053, 5.273203, 7.023893], [7.016093, 7.017455, 0.005775], [7.017308, 8.774609, 1.775069], [8.773247, 7.01867, 1.775069], [8.704749, 8.706111, 0.005775], [7.021345, 7.022707, 3.526971], [7.019259, 8.780414, 5.276475], [8.779053, 7.020621, 5.276475], [8.773247, 8.774609, 3.531008], [7.021345, 7.022707, 7.025979], [7.017308, 8.774609, 8.777881], [8.773247, 7.01867, 8.777881], [8.773247, 8.774609, 7.021942]]}}, {"cell": "clean Σ5(210) tilt boundary", "dft_version": "0.2.0", "k_mesh": [5, 4, 2], "energy_eV": -451566.4246210194, "stress_GPa": [[1.6314, -0.0106, 0.0351], [-0.0106, 3.216, 0.0229], [0.0351, 0.0229, 0.1059]], "total_site_moment_bohr_magnetons": 171.86, "start_made_by": "relaxation in the learned potential PET-OMat", "start_angstrom": {"symbols": ["Co", "Co", "Co", "Co", "Co", "Co", "Co", "Co", "Co", "Co", "Co", "Co", "Co", "Co", "Co", "Co", "Co", "Co", "Co", "Co", "Co", "Co", "Co", "Co", "Co", "Co", "Co", "Co", "Co", "Co", "Co", "Co", "Co", "Co", "Co", "Co", "Co", "Co", "Co", "Co", "Co", "Co", "Co", "Co", "Co", "Co", "Co", "Co", "Co", "Co", "Co", "Co", "Co", "Co", "Co", "Co", "Co", "Co", "Co", "Co", "Co", "Co", "Co", "Co", "Co", "Co", "Co", "Co", "Co", "Co", "Co", "Co", "Co", "Co", "Co", "Co", "Co", "Co", "Co", "Co", "Co", "Co", "Co", "Co", "Co", "Co", "Co", "Co"], "cell": [[7.0276, 0.0, 0.0], [0.0, 7.857096, -0.0], [-1.7569, -0.78571, 17.805987]], "positions": [[1.753147, 3.133728, 14.070207], [3.510207, 4.693011, 14.590036], [1.753363, 6.259583, 15.442981], [1.753302, 3.944539, 16.295298], [3.510115, 5.486709, 17.005949], [5.267083, -0.78548, 17.817278], [1.753352, 1.585137, 0.82262], [3.510165, 3.127307, 1.533271], [3.510104, 0.812263, 2.385587], [1.75326, 2.378835, 3.238532], [3.510319, 3.938118, 3.758361], [1.752694, 5.520577, 12.975297], [1.753119, 3.137698, 11.877654], [3.509909, 4.696283, 11.354159], [3.509965, 2.325697, 10.513047], [1.753144, 3.947771, 9.649158], [1.753283, 1.571649, 8.914284], [3.510322, 3.124075, 8.17941], [1.753502, 4.74615, 7.315522], [1.753558, 2.375563, 6.474409], [3.510348, 3.934149, 5.950914], [3.510773, 1.551269, 4.853271], [3.510047, 7.062276, 14.070207], [5.267107, 0.764463, 14.590036], [3.510263, 2.331036, 15.442981], [3.510202, 0.015991, 16.295298], [5.267015, 1.558161, 17.005949], [-0.003617, 3.143068, 17.817278], [3.510252, 5.513685, 0.82262], [5.267065, 7.055855, 1.533271], [5.267004, 4.740811, 2.385587], [3.51016, 6.307383, 3.238532], [5.267219, 0.00957, 3.758361], [3.509594, 1.59203, 12.975297], [3.510019, 7.066245, 11.877654], [5.266809, 0.767735, 11.354159], [5.266865, 6.254244, 10.513047], [3.510044, 0.019223, 9.649158], [3.510183, 5.500197, 8.914284], [5.267222, 7.052623, 8.17941], [3.510402, 0.817602, 7.315522], [3.510458, 6.304111, 6.474409], [5.267248, 0.005601, 5.950914], [5.267673, 5.479817, 4.853271], [5.266947, 3.133728, 14.070207], [-0.003593, 4.693011, 14.590036], [5.267163, 6.259583, 15.442981], [5.267102, 3.944539, 16.295298], [-0.003685, 5.486709, 17.005949], [1.753283, -0.78548, 17.817278], [5.267152, 1.585137, 0.82262], [-0.003635, 3.127307, 1.533271], [-0.003696, 0.812263, 2.385587], [5.26706, 2.378835, 3.238532], [-0.003481, 3.938118, 3.758361], [5.266494, 5.520577, 12.975297], [5.266919, 3.137698, 11.877654], [-0.003891, 4.696283, 11.354159], [-0.003835, 2.325697, 10.513047], [5.266944, 3.947771, 9.649158], [5.267083, 1.571649, 8.914284], [-0.003478, 3.124075, 8.17941], [5.267302, 4.74615, 7.315522], [5.267358, 2.375563, 6.474409], [-0.003452, 3.934149, 5.950914], [-0.003027, 1.551269, 4.853271], [-0.003753, 7.062276, 14.070207], [1.753307, 0.764463, 14.590036], [-0.003537, 2.331036, 15.442981], [-0.003598, 0.015991, 16.295298], [1.753215, 1.558161, 17.005949], [3.510183, 3.143068, 17.817278], [-0.003548, 5.513685, 0.82262], [1.753265, 7.055855, 1.533271], [1.753204, 4.740811, 2.385587], [-0.00364, 6.307383, 3.238532], [1.753419, 0.00957, 3.758361], [-0.004206, 1.59203, 12.975297], [-0.003781, 7.066245, 11.877654], [1.753009, 0.767735, 11.354159], [1.753065, 6.254244, 10.513047], [-0.003756, 0.019223, 9.649158], [-0.003617, 5.500197, 8.914284], [1.753422, 7.052623, 8.17941], [-0.003398, 0.817602, 7.315522], [-0.003342, 6.304111, 6.474409], [1.753448, 0.005601, 5.950914], [1.753873, 5.479817, 4.853271]]}, "relaxed_by_dft_angstrom": {"symbols": ["Co", "Co", "Co", "Co", "Co", "Co", "Co", "Co", "Co", "Co", "Co", "Co", "Co", "Co", "Co", "Co", "Co", "Co", "Co", "Co", "Co", "Co", "Co", "Co", "Co", "Co", "Co", "Co", "Co", "Co", "Co", "Co", "Co", "Co", "Co", "Co", "Co", "Co", "Co", "Co", "Co", "Co", "Co", "Co", "Co", "Co", "Co", "Co", "Co", "Co", "Co", "Co", "Co", "Co", "Co", "Co", "Co", "Co", "Co", "Co", "Co", "Co", "Co", "Co", "Co", "Co", "Co", "Co", "Co", "Co", "Co", "Co", "Co", "Co", "Co", "Co", "Co", "Co", "Co", "Co", "Co", "Co", "Co", "Co", "Co", "Co", "Co", "Co"], "cell": [[7.0276, 0.0, 0.0], [0.0, 7.857096, 0.0], [-1.7569, -0.78571, 17.805987]], "positions": [[1.753403, 3.126752, 14.063715], [3.510309, 4.68473, 14.605615], [1.753304, 6.254845, 15.459917], [1.75337, 3.94184, 16.287407], [3.510266, 5.491234, 17.007361], [5.267083, -0.78548, 17.817278], [1.753201, 1.580612, 0.821207], [3.510097, 3.130007, 1.541161], [3.510163, 0.817001, 2.368651], [1.753158, 2.387116, 3.222953], [3.510063, 3.945094, 3.764853], [1.753025, 5.52484, 12.976732], [1.752983, 3.131037, 11.879602], [3.509924, 4.687573, 11.351225], [3.509956, 2.321942, 10.498071], [1.753191, 3.946679, 9.653115], [1.753283, 1.571649, 8.914284], [3.510276, 3.125167, 8.175454], [1.753511, 4.749904, 7.330497], [1.753543, 2.384273, 6.477343], [3.510484, 3.940809, 5.948966], [3.510442, 1.547006, 4.851836], [3.510303, 7.0553, 14.063715], [5.267209, 0.756182, 14.605615], [3.510204, 2.326297, 15.459917], [3.51027, 0.013292, 16.287407], [5.267166, 1.562686, 17.007361], [-0.003617, 3.143068, 17.817278], [3.510101, 5.50916, 0.821207], [5.266997, 7.058555, 1.541161], [5.267063, 4.745549, 2.368651], [3.510058, 6.315664, 3.222953], [5.266963, 0.016546, 3.764853], [3.509925, 1.596292, 12.976732], [3.509883, 7.059585, 11.879602], [5.266824, 0.759025, 11.351225], [5.266856, 6.25049, 10.498071], [3.510091, 0.018131, 9.653115], [3.510183, 5.500197, 8.914284], [5.267176, 7.053715, 8.175454], [3.510411, 0.821356, 7.330497], [3.510443, 6.312821, 6.477343], [5.267384, 0.012261, 5.948966], [5.267342, 5.475554, 4.851836], [5.267203, 3.126752, 14.063715], [-0.003491, 4.68473, 14.605615], [5.267104, 6.254845, 15.459917], [5.26717, 3.94184, 16.287407], [-0.003534, 5.491234, 17.007361], [1.753283, -0.78548, 17.817278], [5.267001, 1.580612, 0.821207], [-0.003703, 3.130007, 1.541161], [-0.003637, 0.817001, 2.368651], [5.266958, 2.387116, 3.222953], [-0.003737, 3.945094, 3.764853], [5.266825, 5.52484, 12.976732], [5.266783, 3.131037, 11.879602], [-0.003876, 4.687573, 11.351225], [-0.003844, 2.321942, 10.498071], [5.266991, 3.946679, 9.653115], [5.267083, 1.571649, 8.914284], [-0.003524, 3.125167, 8.175454], [5.267311, 4.749904, 7.330497], [5.267343, 2.384273, 6.477343], [-0.003316, 3.940809, 5.948966], [-0.003358, 1.547006, 4.851836], [-0.003497, 7.0553, 14.063715], [1.753409, 0.756182, 14.605615], [-0.003596, 2.326297, 15.459917], [-0.00353, 0.013292, 16.287407], [1.753366, 1.562686, 17.007361], [3.510183, 3.143068, 17.817278], [-0.003699, 5.50916, 0.821207], [1.753197, 7.058555, 1.541161], [1.753263, 4.745549, 2.368651], [-0.003742, 6.315664, 3.222953], [1.753163, 0.016546, 3.764853], [-0.003875, 1.596292, 12.976732], [-0.003917, 7.059585, 11.879602], [1.753024, 0.759025, 11.351225], [1.753056, 6.25049, 10.498071], [-0.003709, 0.018131, 9.653115], [-0.003617, 5.500197, 8.914284], [1.753376, 7.053715, 8.175454], [-0.003389, 0.821356, 7.330497], [-0.003357, 6.312821, 6.477343], [1.753584, 0.012261, 5.948966], [1.753542, 5.475554, 4.851836]]}}, {"cell": "Σ5(210) tilt boundary with one I", "site": "in place of one Co, 0.1 Å from site 3, 12 neighbours at 2.62–2.76 Å and the next at 3.51", "energy_from_the_grain_eV": -1.499, "dft_version": "0.2.0", "k_mesh": [5, 4, 2], "energy_eV": -453959.9295636537, "stress_GPa": [[-0.6765, 0.002, 0.0155], [0.002, 1.1278, -0.0128], [0.0155, -0.0128, -2.8488]], "total_site_moment_bohr_magnetons": 168.75, "start_made_by": "relaxation in the learned potential PET-OMat", "start_angstrom": {"symbols": ["Co", "Co", "Co", "Co", "Co", "Co", "Co", "Co", "Co", "Co", "Co", "Co", "Co", "Co", "Co", "Co", "Co", "Co", "Co", "Co", "Co", "Co", "Co", "Co", "Co", "Co", "Co", "Co", "Co", "Co", "Co", "Co", "Co", "Co", "Co", "Co", "Co", "Co", "Co", "Co", "Co", "Co", "Co", "Co", "Co", "Co", "Co", "Co", "Co", "Co", "Co", "Co", "Co", "Co", "Co", "Co", "Co", "Co", "Co", "Co", "Co", "Co", "Co", "Co", "Co", "Co", "Co", "Co", "Co", "Co", "Co", "Co", "Co", "Co", "Co", "Co", "Co", "I", "Co", "Co", "Co", "Co", "Co", "Co", "Co", "Co", "Co", "Co"], "cell": [[7.0276, 0.0, 0.0], [0.0, 7.857096, 0.0], [-1.7569, -0.78571, 17.805987]], "positions": [[1.825225, 3.169214, 14.094299], [3.509754, 4.69311, 14.675904], [1.764199, 6.240551, 15.501199], [1.757452, 3.938055, 16.34406], [3.50992, 5.484312, 17.060378], [5.275303, -0.79433, 17.852437], [1.752856, 1.579941, 0.853556], [3.508921, 3.135411, 1.583182], [3.508629, 0.828028, 2.387106], [1.752642, 2.401752, 3.249577], [3.510263, 3.965202, 3.774938], [1.77003, 5.502431, 12.981421], [1.826401, 3.177566, 11.862104], [3.510009, 4.702077, 11.289554], [3.510791, 2.338733, 10.42452], [1.757816, 3.950054, 9.61124], [1.757152, 1.582347, 8.845708], [3.510586, 3.133644, 8.128036], [1.749385, 4.762156, 7.310038], [1.753565, 2.405297, 6.425171], [3.51096, 3.969218, 5.939858], [3.509385, 1.556395, 4.844124], [3.510664, 7.042191, 14.071151], [5.183553, 0.745225, 14.784683], [3.510065, 2.335822, 15.545806], [3.509557, -0.006475, 16.340372], [5.261879, 1.560176, 17.08049], [-0.003923, 3.144281, 17.871032], [3.506936, 5.512169, 0.859022], [5.266394, 7.064086, 1.566158], [5.26554, 4.762057, 2.397021], [3.510896, 6.333897, 3.251773], [5.266603, 0.034655, 3.770282], [3.509754, 1.562694, 12.978442], [3.510674, 7.054347, 11.880948], [5.187067, 0.756185, 11.174194], [5.255714, 6.243763, 10.469836], [3.510159, 0.008803, 9.60765], [3.510584, 5.504839, 8.870102], [5.279126, 7.052793, 8.1522], [3.510785, 0.830409, 7.297556], [3.51048, 6.331323, 6.457958], [5.270726, 0.025625, 5.942756], [5.268277, 5.494755, 4.853802], [5.194435, 3.169616, 14.093731], [-0.003907, 4.658734, 14.649385], [5.255614, 6.240633, 15.501497], [5.262471, 3.937768, 16.343882], [-0.003942, 5.485359, 17.035919], [1.744123, -0.794251, 17.852362], [5.266457, 1.577152, 0.863482], [-0.003293, 3.134879, 1.581644], [-0.002593, 0.828133, 2.387479], [5.266643, 2.403221, 3.254265], [-0.004323, 3.96686, 3.769974], [5.249502, 5.501948, 12.981434], [5.195022, 3.177162, 11.861958], [-0.003606, 4.66723, 11.319754], [-0.003906, 2.375562, 10.359753], [5.263217, 3.950269, 9.611214], [5.263873, 1.582487, 8.845606], [-0.003177, 3.137064, 8.13034], [5.272141, 4.762054, 7.309762], [5.266916, 2.405007, 6.42378], [-0.002646, 3.963839, 5.932151], [-0.002056, 1.555896, 4.845749], [-0.003868, 6.934272, 14.105673], [1.835628, 0.744989, 14.783793], [-0.004092, 2.374799, 15.617739], [-0.003721, 0.007437, 16.309005], [1.758047, 1.560473, 17.08077], [3.509562, 3.144014, 17.876822], [-0.001419, 5.511848, 0.859473], [1.752835, 7.06172, 1.564268], [1.753959, 4.763522, 2.403508], [-0.005287, 6.334907, 3.250764], [1.753348, 0.031541, 3.770179], [-0.006116, 1.489804, 12.985308], [-0.002545, 6.944911, 11.848216], [1.832885, 0.756656, 11.174443], [1.765504, 6.243681, 10.469065], [-0.003266, 0.021717, 9.641188], [-0.003149, 5.502473, 8.901268], [1.742248, 7.052886, 8.15192], [-0.003079, 0.834992, 7.306592], [-0.003552, 6.326568, 6.464042], [1.751409, 0.025775, 5.942969], [1.752818, 5.495051, 4.854417]]}, "relaxed_by_dft_angstrom": {"symbols": ["Co", "Co", "Co", "Co", "Co", "Co", "Co", "Co", "Co", "Co", "Co", "Co", "Co", "Co", "Co", "Co", "Co", "Co", "Co", "Co", "Co", "Co", "Co", "Co", "Co", "Co", "Co", "Co", "Co", "Co", "Co", "Co", "Co", "Co", "Co", "Co", "Co", "Co", "Co", "Co", "Co", "Co", "Co", "Co", "Co", "Co", "Co", "Co", "Co", "Co", "Co", "Co", "Co", "Co", "Co", "Co", "Co", "Co", "Co", "Co", "Co", "Co", "Co", "Co", "Co", "Co", "Co", "Co", "Co", "Co", "Co", "Co", "Co", "Co", "Co", "Co", "Co", "I", "Co", "Co", "Co", "Co", "Co", "Co", "Co", "Co", "Co", "Co"], "cell": [[7.0276, 0.0, 0.0], [0.0, 7.857096, 0.0], [-1.7569, -0.78571, 17.805987]], "positions": [[1.834548, 3.147052, 14.10129], [3.510455, 4.698138, 14.674877], [1.756516, 6.235541, 15.494226], [1.754704, 3.934954, 16.339374], [3.509867, 5.477703, 17.055661], [5.270418, -0.794221, 17.859921], [1.752961, 1.586883, 0.864702], [3.508725, 3.140273, 1.582629], [3.509317, 0.831138, 2.395021], [1.752767, 2.408752, 3.262873], [3.511123, 3.965055, 3.773721], [1.770582, 5.482019, 12.982361], [1.833074, 3.156451, 11.856602], [3.510039, 4.708325, 11.29067], [3.51035, 2.339338, 10.414066], [1.75378, 3.944472, 9.614267], [1.7591, 1.584418, 8.834019], [3.510372, 3.138299, 8.123168], [1.750814, 4.76373, 7.307989], [1.754153, 2.412803, 6.417157], [3.509732, 3.972546, 5.936701], [3.509003, 1.555404, 4.841112], [3.510141, 7.055741, 14.078091], [5.196156, 0.739117, 14.814765], [3.510156, 2.336056, 15.554173], [3.509731, -0.014193, 16.361476], [5.261894, 1.559369, 17.089813], [-0.00365, 3.146358, 17.878137], [3.50798, 5.514338, 0.860834], [5.267092, 7.064742, 1.566355], [5.266762, 4.76793, 2.405405], [3.511515, 6.336646, 3.2583], [5.265493, 0.033703, 3.769958], [3.51052, 1.554251, 12.98113], [3.510375, 7.070223, 11.875308], [5.195814, 0.751878, 11.135048], [5.26236, 6.236688, 10.477392], [3.510425, 0.002947, 9.584253], [3.510351, 5.496355, 8.875257], [5.272393, 7.051219, 8.148438], [3.510459, 0.837348, 7.284279], [3.510025, 6.333395, 6.45009], [5.271247, 0.028537, 5.942448], [5.266793, 5.495824, 4.856696], [5.186217, 3.147403, 14.101689], [-0.003526, 4.673421, 14.651103], [5.26343, 6.235687, 15.495793], [5.265359, 3.934677, 16.340049], [-0.00373, 5.482594, 17.039684], [1.749384, -0.794635, 17.85919], [5.266829, 1.585873, 0.87118], [-0.002532, 3.140761, 1.583579], [-0.003533, 0.83171, 2.397726], [5.266922, 2.40656, 3.265058], [-0.005274, 3.966911, 3.774119], [5.249826, 5.481978, 12.983088], [5.186769, 3.157094, 11.856959], [-0.003515, 4.681665, 11.319983], [-0.003499, 2.369876, 10.376365], [5.266658, 3.944264, 9.61432], [5.261727, 1.584279, 8.834275], [-0.003641, 3.136965, 8.126183], [5.269973, 4.763226, 7.30826], [5.266759, 2.412637, 6.416517], [-0.002955, 3.970888, 5.935079], [-0.002601, 1.556056, 4.842015], [-0.004256, 6.970298, 14.108058], [1.8244, 0.739077, 14.813468], [-0.003732, 2.368006, 15.591377], [-0.00361, -0.001947, 16.340591], [1.757913, 1.559842, 17.088816], [3.509851, 3.147755, 17.8813], [-0.002004, 5.51397, 0.861255], [1.752657, 7.061745, 1.565988], [1.753051, 4.766304, 2.408289], [-0.005784, 6.337613, 3.259541], [1.754072, 0.032383, 3.767836], [-0.004299, 1.478162, 12.978298], [-0.003416, 6.97998, 11.841894], [1.824993, 0.751758, 11.135116], [1.758313, 6.236919, 10.477223], [-0.003568, 0.015276, 9.607577], [-0.003342, 5.49925, 8.896486], [1.748435, 7.051579, 8.148047], [-0.003398, 0.842924, 7.293004], [-0.002829, 6.331235, 6.457529], [1.74949, 0.029361, 5.941056], [1.753456, 5.496518, 4.853172]]}}, {"cell": "Σ5(210) tilt boundary with one I", "site": "in place of one Co, 0.1 Å from site 1, with like sites only 2.18 Å apart, 10 neighbours at 2.34–2.86 Å and the next at 3.41", "energy_from_the_grain_eV": -1.404, "dft_version": "0.2.0", "k_mesh": [5, 4, 2], "energy_eV": -453959.84499107534, "stress_GPa": [[-0.7556, -0.0027, 0.0109], [-0.0027, 0.6744, -0.2133], [0.0109, -0.2133, -2.7079]], "total_site_moment_bohr_magnetons": 168.69, "start_made_by": "relaxation in the learned potential PET-OMat", "start_angstrom": {"symbols": ["Co", "Co", "Co", "Co", "Co", "Co", "Co", "Co", "Co", "Co", "Co", "Co", "Co", "Co", "Co", "Co", "Co", "Co", "Co", "Co", "Co", "Co", "I", "Co", "Co", "Co", "Co", "Co", "Co", "Co", "Co", "Co", "Co", "Co", "Co", "Co", "Co", "Co", "Co", "Co", "Co", "Co", "Co", "Co", "Co", "Co", "Co", "Co", "Co", "Co", "Co", "Co", "Co", "Co", "Co", "Co", "Co", "Co", "Co", "Co", "Co", "Co", "Co", "Co", "Co", "Co", "Co", "Co", "Co", "Co", "Co", "Co", "Co", "Co", "Co", "Co", "Co", "Co", "Co", "Co", "Co", "Co", "Co", "Co", "Co", "Co", "Co", "Co"], "cell": [[7.0276, 0.0, 0.0], [0.0, 7.857096, 0.0], [-1.7569, -0.78571, 17.805987]], "positions": [[1.717732, 3.166078, 14.06273], [3.510975, 4.6115, 14.637196], [1.672542, 6.255688, 15.564803], [1.763924, 3.952338, 16.323563], [3.510062, 5.505193, 17.040797], [5.273884, -0.765551, 17.873009], [1.752645, 1.607233, 0.873139], [3.510664, 3.158146, 1.585331], [3.509529, 0.852883, 2.401899], [1.752298, 2.422205, 3.267372], [3.507034, 3.985213, 3.774864], [1.619769, 5.417373, 12.888223], [1.721416, 3.083129, 11.855352], [3.509077, 4.61317, 11.356922], [3.509454, 2.285621, 10.463296], [1.762208, 3.902699, 9.625396], [1.756724, 1.54205, 8.877188], [3.510865, 3.097132, 8.151554], [1.76169, 4.731554, 7.314679], [1.749674, 2.374564, 6.45709], [3.509418, 3.926552, 5.943319], [3.506999, 1.556113, 4.854301], [3.510384, 7.136321, 14.034739], [5.377074, 0.874425, 14.733798], [3.510335, 2.356712, 15.490438], [3.509816, 0.068355, 16.434001], [5.270521, 1.593671, 17.077484], [-0.003985, 3.170056, 17.869431], [3.518899, 5.527579, 0.855288], [5.267973, 7.082508, 1.565352], [5.269244, 4.77633, 2.392029], [3.511861, 6.348047, 3.248818], [5.265702, 0.048203, 3.768494], [3.510178, 1.743362, 12.933234], [3.509311, 6.967714, 11.717779], [5.269172, 0.735427, 11.277134], [5.297662, 6.209534, 10.436629], [3.510101, -0.002815, 9.593378], [3.510462, 5.469808, 8.907601], [5.265365, 7.027281, 8.139127], [3.51157, 0.811407, 7.292692], [3.510949, 6.298494, 6.468386], [5.267186, 0.003367, 5.936718], [5.261591, 5.481081, 4.854884], [5.303824, 3.165456, 14.062721], [-0.003539, 4.705256, 14.695301], [5.347119, 6.25564, 15.56546], [5.256617, 3.952435, 16.323687], [-0.003472, 5.504457, 17.062741], [1.746204, -0.766389, 17.873814], [5.267341, 1.610312, 0.881019], [-0.004383, 3.158725, 1.587712], [-0.002986, 0.852014, 2.40371], [5.267691, 2.426522, 3.285749], [-0.000515, 3.983957, 3.782889], [5.401405, 5.415889, 12.88824], [5.298149, 3.082351, 11.855501], [-0.003987, 4.654343, 11.231162], [-0.003914, 2.275896, 10.454068], [5.25784, 3.902618, 9.62596], [5.263311, 1.542271, 8.876987], [-0.004179, 3.096757, 8.156124], [5.259006, 4.730388, 7.314214], [5.270266, 2.375247, 6.449972], [-0.001794, 3.936719, 5.952884], [0.000233, 1.552771, 4.858913], [-0.002874, 7.080246, 14.062156], [1.643787, 0.87441, 14.732209], [-0.003197, 2.380489, 15.535904], [-0.003199, 0.036805, 16.347917], [1.750251, 1.593256, 17.076739], [3.51031, 3.159395, 17.853447], [-0.012794, 5.528155, 0.855061], [1.75204, 7.077079, 1.579374], [1.751098, 4.779988, 2.393457], [-0.005776, 6.347321, 3.25905], [1.754528, 0.04808, 3.772958], [-0.004023, 1.569782, 12.964921], [-0.004611, 7.057127, 11.862536], [1.749687, 0.734856, 11.279613], [1.721617, 6.208968, 10.437509], [-0.003846, -0.022111, 9.61222], [-0.00427, 5.467566, 8.852427], [1.755017, 7.026761, 8.140663], [-0.00482, 0.802448, 7.310065], [-0.004933, 6.303984, 6.444947], [1.754143, 0.002832, 5.941083], [1.759525, 5.486634, 4.855679]]}, "relaxed_by_dft_angstrom": {"symbols": ["Co", "Co", "Co", "Co", "Co", "Co", "Co", "Co", "Co", "Co", "Co", "Co", "Co", "Co", "Co", "Co", "Co", "Co", "Co", "Co", "Co", "Co", "I", "Co", "Co", "Co", "Co", "Co", "Co", "Co", "Co", "Co", "Co", "Co", "Co", "Co", "Co", "Co", "Co", "Co", "Co", "Co", "Co", "Co", "Co", "Co", "Co", "Co", "Co", "Co", "Co", "Co", "Co", "Co", "Co", "Co", "Co", "Co", "Co", "Co", "Co", "Co", "Co", "Co", "Co", "Co", "Co", "Co", "Co", "Co", "Co", "Co", "Co", "Co", "Co", "Co", "Co", "Co", "Co", "Co", "Co", "Co", "Co", "Co", "Co", "Co", "Co", "Co"], "cell": [[7.0276, 0.0, 0.0], [0.0, 7.857096, 0.0], [-1.7569, -0.78571, 17.805987]], "positions": [[1.710401, 3.140175, 14.070621], [3.510173, 4.61391, 14.618045], [1.694949, 6.26489, 15.557927], [1.771709, 3.958227, 16.321585], [3.510468, 5.499315, 17.054562], [5.270575, -0.76651, 17.881701], [1.752955, 1.612231, 0.883312], [3.507992, 3.15941, 1.590743], [3.511311, 0.856394, 2.412836], [1.752465, 2.429346, 3.28572], [3.510315, 3.98461, 3.776792], [1.563756, 5.382529, 12.879759], [1.701954, 3.088762, 11.857192], [3.50935, 4.592446, 11.385334], [3.510245, 2.286979, 10.465282], [1.768162, 3.902929, 9.616954], [1.755925, 1.544494, 8.868561], [3.510076, 3.101113, 8.145353], [1.762803, 4.738683, 7.30352], [1.747885, 2.381839, 6.448274], [3.510117, 3.932793, 5.942368], [3.508256, 1.558202, 4.860654], [3.509935, 7.149921, 14.005715], [5.378177, 0.864766, 14.768698], [3.510276, 2.354916, 15.496779], [3.510445, 0.073281, 16.437258], [5.271842, 1.592842, 17.088168], [-0.003911, 3.173353, 17.871994], [3.512518, 5.529716, 0.857277], [5.267965, 7.083117, 1.567012], [5.268403, 4.778521, 2.397879], [3.509953, 6.350621, 3.26141], [5.266591, 0.043572, 3.769586], [3.510437, 1.772375, 12.929857], [3.510158, 6.921089, 11.678857], [5.265121, 0.738893, 11.265739], [5.30894, 6.206832, 10.433148], [3.510133, 0.009362, 9.591673], [3.509695, 5.476517, 8.902735], [5.268455, 7.033336, 8.135819], [3.50955, 0.819065, 7.285154], [3.510774, 6.305385, 6.465196], [5.261749, 0.011036, 5.937254], [5.260224, 5.484206, 4.858241], [5.310221, 3.139756, 14.070608], [-0.003461, 4.710508, 14.711594], [5.325794, 6.265429, 15.556839], [5.248775, 3.95857, 16.320767], [-0.003741, 5.498977, 17.053109], [1.749936, -0.766697, 17.882642], [5.26755, 1.613794, 0.885428], [-0.001458, 3.16024, 1.592567], [-0.004696, 0.855267, 2.412425], [5.267909, 2.424262, 3.292029], [-0.003877, 3.984041, 3.783717], [5.455754, 5.381912, 12.880624], [5.317905, 3.089338, 11.857311], [-0.003661, 4.647678, 11.196913], [-0.004087, 2.272252, 10.442459], [5.251533, 3.902909, 9.61719], [5.264018, 1.544336, 8.867456], [-0.003977, 3.101221, 8.15246], [5.25745, 4.738591, 7.304041], [5.272315, 2.381086, 6.447523], [-0.003682, 3.943009, 5.950751], [-0.001899, 1.550645, 4.861075], [-0.003153, 7.076798, 14.068255], [1.642706, 0.865081, 14.768215], [-0.003295, 2.377883, 15.540091], [-0.003569, 0.021107, 16.378096], [1.748634, 1.591974, 17.088202], [3.510531, 3.160403, 17.863765], [-0.006044, 5.530213, 0.856244], [1.752462, 7.079184, 1.577428], [1.751764, 4.783807, 2.404534], [-0.003725, 6.349212, 3.268014], [1.75375, 0.048874, 3.769483], [-0.003301, 1.548147, 12.968037], [-0.004201, 7.059284, 11.85389], [1.754651, 0.738431, 11.266144], [1.711011, 6.207048, 10.432772], [-0.003986, -0.020195, 9.601615], [-0.003426, 5.465493, 8.831223], [1.751667, 7.033342, 8.135893], [-0.003298, 0.807476, 7.30134], [-0.003784, 6.312516, 6.436767], [1.758405, 0.008905, 5.937712], [1.760159, 5.487858, 4.858435]]}}, {"cell": "Σ5(210) tilt boundary with one I", "site": "in place of one Co, 0.3 Å from site 2, 12 neighbours at 2.52–3.12 Å and the next at 3.38", "energy_from_the_grain_eV": -1.154, "dft_version": "0.2.0", "k_mesh": [5, 4, 2], "energy_eV": -453959.61881012464, "stress_GPa": [[-0.5975, 0.0008, 0.0095], [0.0008, 0.8771, -0.2277], [0.0095, -0.2277, -2.3412]], "total_site_moment_bohr_magnetons": 168.8, "start_made_by": "relaxation in the learned potential PET-OMat", "start_angstrom": {"symbols": ["Co", "Co", "Co", "Co", "Co", "Co", "Co", "Co", "Co", "Co", "Co", "Co", "Co", "Co", "Co", "Co", "Co", "Co", "Co", "Co", "Co", "Co", "Co", "Co", "Co", "Co", "Co", "Co", "Co", "Co", "Co", "Co", "Co", "Co", "Co", "Co", "Co", "Co", "Co", "Co", "Co", "Co", "Co", "Co", "Co", "Co", "Co", "Co", "Co", "Co", "Co", "Co", "Co", "Co", "Co", "Co", "Co", "I", "Co", "Co", "Co", "Co", "Co", "Co", "Co", "Co", "Co", "Co", "Co", "Co", "Co", "Co", "Co", "Co", "Co", "Co", "Co", "Co", "Co", "Co", "Co", "Co", "Co", "Co", "Co", "Co", "Co", "Co"], "cell": [[7.0276, 0.0, 0.0], [0.0, 7.857096, 0.0], [-1.7569, -0.78571, 17.805987]], "positions": [[1.766607, 3.128243, 14.102779], [3.509444, 4.680054, 14.731709], [1.759256, 6.263002, 15.527474], [1.75055, 3.934342, 16.335615], [3.508876, 5.493011, 17.063075], [5.268129, -0.780477, 17.854018], [1.752476, 1.584857, 0.84122], [3.50951, 3.132713, 1.550527], [3.509167, 0.830836, 2.382871], [1.753929, 2.402069, 3.235956], [3.509317, 3.964942, 3.749255], [1.906004, 5.556538, 13.092057], [1.875602, 3.059217, 11.902312], [3.50954, 4.712501, 11.256238], [3.5107, 2.305965, 10.414102], [1.810833, 3.910504, 9.591987], [1.749311, 1.556176, 8.876125], [3.510436, 3.114979, 8.13302], [1.767973, 4.745921, 7.289256], [1.74876, 2.382622, 6.451816], [3.511376, 3.928362, 5.91567], [3.510267, 1.551044, 4.844348], [3.510639, 7.088512, 14.116166], [5.289777, 0.750339, 14.62954], [3.509247, 2.308246, 15.486834], [3.509597, 0.014349, 16.331631], [5.270692, 1.558086, 17.029883], [-0.00472, 3.140464, 17.843465], [3.509187, 5.514193, 0.852135], [5.265155, 7.067513, 1.566572], [5.270573, 4.757649, 2.376232], [3.509714, 6.332428, 3.251861], [5.269249, 0.035732, 3.762535], [3.510868, 1.560134, 12.981017], [3.51114, 7.069685, 11.901628], [5.22186, 0.765078, 11.308694], [5.218665, 6.320308, 10.433654], [3.510679, -0.005788, 9.624327], [3.511167, 5.501661, 8.857237], [5.259784, 7.044165, 8.130632], [3.510883, 0.815129, 7.302913], [3.510547, 6.315401, 6.41043], [5.273324, 0.019499, 5.929989], [5.277407, 5.477098, 4.837134], [5.252425, 3.127824, 14.102515], [-0.003737, 4.693188, 14.726041], [5.259743, 6.262302, 15.528794], [5.268782, 3.934031, 16.333464], [-0.003369, 5.493623, 17.052523], [1.750971, -0.780312, 17.853739], [5.266583, 1.587177, 0.846634], [-0.004315, 3.136159, 1.555295], [-0.00344, 0.832633, 2.381955], [5.265339, 2.403509, 3.239201], [-0.003571, 3.955601, 3.767365], [5.113466, 5.554266, 13.092122], [5.145667, 3.060557, 11.901853], [-0.002797, 4.718802, 11.547755], [-0.003253, 2.209653, 10.489678], [5.20998, 3.910656, 9.591935], [5.272235, 1.556811, 8.875862], [-0.002949, 3.116915, 8.173482], [5.254131, 4.745563, 7.28943], [5.272182, 2.38254, 6.451643], [-0.002513, 3.936562, 5.945868], [-0.002642, 1.557722, 4.844943], [-0.005151, 7.010598, 14.100377], [1.729105, 0.74962, 14.626248], [-0.004077, 2.327906, 15.485937], [-0.004223, 0.011061, 16.309161], [1.748345, 1.557477, 17.027812], [3.509955, 3.137611, 17.840655], [-0.004, 5.515366, 0.84668], [1.753834, 7.065435, 1.565616], [1.748815, 4.757534, 2.377457], [-0.004157, 6.329385, 3.235307], [1.750536, 0.034718, 3.762441], [-0.00492, 1.605847, 13.000227], [-0.002655, 7.285773, 11.918955], [1.798794, 0.764725, 11.309777], [1.802436, 6.321411, 10.432447], [-0.003126, 0.0017, 9.602192], [-0.003058, 5.514124, 8.77696], [1.761794, 7.044148, 8.130069], [-0.002727, 0.818012, 7.308847], [-0.003196, 6.312643, 6.455446], [1.749207, 0.019551, 5.929848], [1.74391, 5.477713, 4.837709]]}, "relaxed_by_dft_angstrom": {"symbols": ["Co", "Co", "Co", "Co", "Co", "Co", "Co", "Co", "Co", "Co", "Co", "Co", "Co", "Co", "Co", "Co", "Co", "Co", "Co", "Co", "Co", "Co", "Co", "Co", "Co", "Co", "Co", "Co", "Co", "Co", "Co", "Co", "Co", "Co", "Co", "Co", "Co", "Co", "Co", "Co", "Co", "Co", "Co", "Co", "Co", "Co", "Co", "Co", "Co", "Co", "Co", "Co", "Co", "Co", "Co", "Co", "Co", "I", "Co", "Co", "Co", "Co", "Co", "Co", "Co", "Co", "Co", "Co", "Co", "Co", "Co", "Co", "Co", "Co", "Co", "Co", "Co", "Co", "Co", "Co", "Co", "Co", "Co", "Co", "Co", "Co", "Co", "Co"], "cell": [[7.0276, 0.0, 0.0], [0.0, 7.857096, 0.0], [-1.7569, -0.78571, 17.805987]], "positions": [[1.764778, 3.146839, 14.098721], [3.510222, 4.689025, 14.743142], [1.755235, 6.269169, 15.512103], [1.751093, 3.940508, 16.336718], [3.510023, 5.497421, 17.061758], [5.267305, -0.776321, 17.854679], [1.752013, 1.589272, 0.844212], [3.509172, 3.135915, 1.548183], [3.509167, 0.833094, 2.384437], [1.755596, 2.403054, 3.241915], [3.509969, 3.959567, 3.74991], [1.918114, 5.56287, 13.102978], [1.897478, 3.052318, 11.890682], [3.510468, 4.707413, 11.252578], [3.510558, 2.29964, 10.390143], [1.787074, 3.903638, 9.585216], [1.753054, 1.545627, 8.873748], [3.510772, 3.118143, 8.12973], [1.765719, 4.747017, 7.282643], [1.752521, 2.381561, 6.444506], [3.51078, 3.938479, 5.915286], [3.509876, 1.544676, 4.8381], [3.509994, 7.104444, 14.118906], [5.290207, 0.763938, 14.631275], [3.509621, 2.31939, 15.477493], [3.510215, 0.023505, 16.335886], [5.270275, 1.562321, 17.032944], [-0.004243, 3.146094, 17.846632], [3.508949, 5.51909, 0.852245], [5.266727, 7.069419, 1.564558], [5.269675, 4.760029, 2.383659], [3.510421, 6.333394, 3.249621], [5.26744, 0.034279, 3.762095], [3.509807, 1.54788, 13.007206], [3.509149, 7.053413, 11.895083], [5.2027, 0.759027, 11.298911], [5.231958, 6.30016, 10.43209], [3.510243, -0.022361, 9.613944], [3.510276, 5.485766, 8.866479], [5.256392, 7.039911, 8.127072], [3.510225, 0.814292, 7.298354], [3.510565, 6.316776, 6.416442], [5.275353, 0.014558, 5.92839], [5.276185, 5.474648, 4.837487], [5.255059, 3.146784, 14.099113], [-0.003809, 4.694448, 14.729706], [5.264786, 6.269581, 15.511708], [5.268513, 3.940509, 16.337005], [-0.004031, 5.497849, 17.053109], [1.75271, -0.77645, 17.854168], [5.267914, 1.59071, 0.849242], [-0.00342, 3.138169, 1.553486], [-0.003185, 0.834805, 2.388665], [5.264127, 2.403469, 3.242185], [-0.003969, 3.952772, 3.765109], [5.101897, 5.564567, 13.102918], [5.122922, 3.051798, 11.891339], [-0.004138, 4.682474, 11.610819], [-0.003585, 2.194832, 10.499867], [5.234007, 3.903676, 9.586287], [5.267814, 1.545269, 8.873779], [-0.003428, 3.108132, 8.157977], [5.255275, 4.74669, 7.284033], [5.268603, 2.381623, 6.444454], [-0.003525, 3.943625, 5.944283], [-0.003044, 1.561779, 4.843561], [-0.003568, 7.035483, 14.101099], [1.729946, 0.763568, 14.630889], [-0.003824, 2.335838, 15.481025], [-0.004035, 0.014358, 16.318584], [1.749575, 1.56119, 17.030726], [3.510007, 3.141966, 17.841723], [-0.003064, 5.520189, 0.850518], [1.753215, 7.067452, 1.562524], [1.750051, 4.760532, 2.385366], [-0.004476, 6.333252, 3.245249], [1.752504, 0.033021, 3.760654], [-0.003566, 1.604122, 13.005106], [-0.002835, 7.291126, 11.913097], [1.817831, 0.759966, 11.296305], [1.788393, 6.299641, 10.431559], [-0.003582, -0.006548, 9.600089], [-0.002922, 5.503739, 8.792826], [1.764438, 7.040447, 8.127117], [-0.003038, 0.814966, 7.307912], [-0.003421, 6.315986, 6.451146], [1.745467, 0.014101, 5.927108], [1.74414, 5.475033, 4.836607]]}}, {"cell": "clean Σ5(310) tilt boundary", "dft_version": "0.2.0", "k_mesh": [5, 4, 2], "energy_eV": -492618.604804432, "stress_GPa": [[0.0488, 0.0481, -0.0132], [0.0481, 1.1617, 0.0395], [-0.0132, 0.0395, 0.5342]], "total_site_moment_bohr_magnetons": 187.54, "start_made_by": "relaxation in the learned potential PET-OMat", "start_angstrom": {"symbols": ["Co", "Co", "Co", "Co", "Co", "Co", "Co", "Co", "Co", "Co", "Co", "Co", "Co", "Co", "Co", "Co", "Co", "Co", "Co", "Co", "Co", "Co", "Co", "Co", "Co", "Co", "Co", "Co", "Co", "Co", "Co", "Co", "Co", "Co", "Co", "Co", "Co", "Co", "Co", "Co", "Co", "Co", "Co", "Co", "Co", "Co", "Co", "Co", "Co", "Co", "Co", "Co", "Co", "Co", "Co", "Co", "Co", "Co", "Co", "Co", "Co", "Co", "Co", "Co", "Co", "Co", "Co", "Co", "Co", "Co", "Co", "Co", "Co", "Co", "Co", "Co", "Co", "Co", "Co", "Co", "Co", "Co", "Co", "Co", "Co", "Co", "Co", "Co", "Co", "Co", "Co", "Co", "Co", "Co", "Co", "Co"], "cell": [[3.5138, 5.555806, 0.0], [-7.0276, 5.555806, 0.0], [0.0, 1.111161, 18.178242]], "positions": [[-2.636704, 10.810594, 14.196378], [-0.879789, 6.961, 14.578898], [-2.636742, 8.63243, 15.111154], [-4.393464, 4.709042, 15.663759], [-6.150515, 6.427801, 16.287619], [-0.879741, 8.071929, 16.793511], [-2.636578, 9.732866, 17.362056], [-4.393451, 5.840292, 17.896879], [-2.637217, 6.413641, 0.308053], [-0.88029, 8.076872, 0.842876], [-2.637127, 9.737809, 1.411421], [-0.880153, 5.826131, 1.917313], [-2.637203, 7.544891, 2.541173], [-0.880126, 9.177308, 3.093778], [-6.150879, 5.292933, 3.626034], [-0.880163, 6.999144, 4.008554], [-2.636998, 7.456499, 13.091003], [-0.879883, 9.191153, 13.092301], [-2.636728, 10.813626, 11.986656], [-0.880039, 6.962441, 11.600728], [-2.63668, 8.631593, 11.071899], [-4.393859, 4.705992, 10.527777], [-2.637061, 6.431985, 9.886999], [-0.880114, 8.075699, 9.394376], [-2.636754, 9.734039, 8.810556], [-4.393606, 5.821948, 8.317933], [-2.636809, 7.547941, 7.677155], [-0.880188, 9.178145, 7.133033], [-6.150629, 5.291491, 6.604204], [-0.88014, 6.996112, 6.218275], [-2.636985, 8.618585, 5.112631], [-4.39367, 4.797433, 5.113929], [0.877096, 5.254789, 14.196378], [-4.393589, 6.961, 14.578898], [0.877058, 3.076624, 15.111154], [-4.393464, 10.264847, 15.663759], [0.877085, 6.427801, 16.287619], [-4.393541, 8.071929, 16.793511], [0.877222, 4.177061, 17.362056], [2.634149, 5.840292, 17.896879], [-6.151017, 6.413641, 0.308053], [-4.39409, 8.076872, 0.842876], [0.876673, 4.182003, 1.411421], [-4.393953, 5.826131, 1.917313], [0.876597, 1.989085, 2.541173], [-4.393926, 9.177308, 3.093778], [0.876721, 5.292933, 3.626034], [-4.393963, 6.999144, 4.008554], [-6.150798, 7.456499, 13.091003], [-4.393683, 9.191153, 13.092301], [0.877072, 5.257821, 11.986656], [-4.393839, 6.962441, 11.600728], [0.87712, 3.075787, 11.071899], [-4.393859, 10.261798, 10.527777], [-6.150861, 6.431985, 9.886999], [-4.393914, 8.075699, 9.394376], [0.877046, 4.178233, 8.810556], [2.633994, 5.821948, 8.317933], [0.876991, 1.992135, 7.677155], [-4.393988, 9.178145, 7.133033], [0.876971, 5.291491, 6.604204], [-4.39394, 6.996112, 6.218275], [0.876815, 3.062779, 5.112631], [2.63393, 4.797433, 5.113929], [-2.636704, 5.254789, 14.196378], [2.634011, 6.961, 14.578898], [-2.636742, 3.076624, 15.111154], [-0.879664, 4.709042, 15.663759], [-2.636715, 6.427801, 16.287619], [-0.879741, 2.516124, 16.793511], [-2.636578, 4.177061, 17.362056], [-0.879651, 5.840292, 17.896879], [0.876583, 6.413641, 0.308053], [-0.88029, 2.521066, 0.842876], [-2.637127, 4.182003, 1.411421], [2.633647, 5.826131, 1.917313], [0.876597, 7.544891, 2.541173], [-0.880126, 3.621503, 3.093778], [-2.637079, 5.292933, 3.626034], [-0.880163, 1.443338, 4.008554], [0.876802, 7.456499, 13.091003], [-0.879883, 3.635347, 13.092301], [-2.636728, 5.257821, 11.986656], [2.633761, 6.962441, 11.600728], [-2.63668, 3.075787, 11.071899], [-0.880059, 4.705992, 10.527777], [0.876739, 6.431985, 9.886999], [-0.880114, 2.519893, 9.394376], [-2.636754, 4.178233, 8.810556], [-0.879806, 5.821948, 8.317933], [0.876991, 7.547941, 7.677155], [-0.880188, 3.62234, 7.133033], [-2.636829, 5.291491, 6.604204], [-0.88014, 1.440306, 6.218275], [-2.636985, 3.062779, 5.112631], [-0.87987, 4.797433, 5.113929]]}, "relaxed_by_dft_angstrom": {"symbols": ["Co", "Co", "Co", "Co", "Co", "Co", "Co", "Co", "Co", "Co", "Co", "Co", "Co", "Co", "Co", "Co", "Co", "Co", "Co", "Co", "Co", "Co", "Co", "Co", "Co", "Co", "Co", "Co", "Co", "Co", "Co", "Co", "Co", "Co", "Co", "Co", "Co", "Co", "Co", "Co", "Co", "Co", "Co", "Co", "Co", "Co", "Co", "Co", "Co", "Co", "Co", "Co", "Co", "Co", "Co", "Co", "Co", "Co", "Co", "Co", "Co", "Co", "Co", "Co", "Co", "Co", "Co", "Co", "Co", "Co", "Co", "Co", "Co", "Co", "Co", "Co", "Co", "Co", "Co", "Co", "Co", "Co", "Co", "Co", "Co", "Co", "Co", "Co", "Co", "Co", "Co", "Co", "Co", "Co", "Co", "Co"], "cell": [[3.5138, 5.555806, 0.0], [-7.0276, 5.555806, 0.0], [0.0, 1.111161, 18.178242]], "positions": [[-2.636446, 10.809522, 14.195969], [-0.879503, 6.940236, 14.581838], [-2.636291, 8.62345, 15.123669], [-4.393398, 4.700156, 15.673595], [-6.150312, 6.422511, 16.290955], [-0.879608, 8.066246, 16.784538], [-2.636683, 9.733011, 17.356532], [-4.393758, 5.841734, 17.901857], [-2.63691, 6.412199, 0.303075], [-0.880185, 8.076727, 0.8484], [-2.63726, 9.743492, 1.420394], [-0.880355, 5.831422, 1.913977], [-2.63727, 7.553777, 2.531337], [-0.880577, 9.186288, 3.081263], [-6.151165, 5.313697, 3.623094], [-0.880422, 7.000217, 4.008963], [-2.636435, 7.434305, 13.09108], [-0.879287, 9.23445, 13.08801], [-2.636367, 10.818494, 11.985196], [-0.879501, 6.948737, 11.59576], [-2.636293, 8.628003, 11.05985], [-4.393476, 4.69969, 10.51775], [-2.636699, 6.430099, 9.886192], [-0.87992, 8.073597, 9.393431], [-2.636948, 9.736141, 8.811501], [-4.393969, 5.823833, 8.31874], [-2.637192, 7.554242, 7.687182], [-0.880575, 9.181736, 7.145081], [-6.151167, 5.305195, 6.609172], [-0.8805, 6.991244, 6.219736], [-2.637581, 8.575288, 5.116922], [-4.394232, 4.819628, 5.113852], [0.877354, 5.253716, 14.195969], [-4.393303, 6.940236, 14.581838], [0.877509, 3.067644, 15.123669], [-4.393398, 10.255962, 15.673595], [0.877288, 6.422511, 16.290955], [-4.393408, 8.066246, 16.784538], [0.877117, 4.177205, 17.356532], [2.633842, 5.841734, 17.901857], [-6.15071, 6.412199, 0.303075], [-4.393985, 8.076727, 0.8484], [0.87654, 4.187686, 1.420394], [-4.394155, 5.831422, 1.913977], [0.87653, 1.997971, 2.531337], [-4.394377, 9.186288, 3.081263], [0.876435, 5.313697, 3.623094], [-4.394222, 7.000217, 4.008963], [-6.150235, 7.434305, 13.09108], [-4.393087, 9.23445, 13.08801], [0.877433, 5.262688, 11.985196], [-4.393301, 6.948737, 11.59576], [0.877507, 3.072197, 11.05985], [-4.393476, 10.255496, 10.51775], [-6.150499, 6.430099, 9.886192], [-4.39372, 8.073597, 9.393431], [0.876852, 4.180335, 8.811501], [2.633631, 5.823833, 8.31874], [0.876608, 1.998436, 7.687182], [-4.394375, 9.181736, 7.145081], [0.876433, 5.305195, 6.609172], [-4.3943, 6.991244, 6.219736], [0.876219, 3.019482, 5.116922], [2.633368, 4.819628, 5.113852], [-2.636446, 5.253716, 14.195969], [2.634297, 6.940236, 14.581838], [-2.636291, 3.067644, 15.123669], [-0.879598, 4.700156, 15.673595], [-2.636512, 6.422511, 16.290955], [-0.879608, 2.51044, 16.784538], [-2.636683, 4.177205, 17.356532], [-0.879958, 5.841734, 17.901857], [0.87689, 6.412199, 0.303075], [-0.880185, 2.520921, 0.8484], [-2.63726, 4.187686, 1.420394], [2.633445, 5.831422, 1.913977], [0.87653, 7.553777, 2.531337], [-0.880577, 3.630482, 3.081263], [-2.637365, 5.313697, 3.623094], [-0.880422, 1.444411, 4.008963], [0.877365, 7.434305, 13.09108], [-0.879287, 3.678644, 13.08801], [-2.636367, 5.262688, 11.985196], [2.634299, 6.948737, 11.59576], [-2.636293, 3.072197, 11.05985], [-0.879676, 4.69969, 10.51775], [0.877101, 6.430099, 9.886192], [-0.87992, 2.517791, 9.393431], [-2.636948, 4.180335, 8.811501], [-0.880169, 5.823833, 8.31874], [0.876608, 7.554242, 7.687182], [-0.880575, 3.62593, 7.145081], [-2.637367, 5.305195, 6.609172], [-0.8805, 1.435438, 6.219736], [-2.637581, 3.019482, 5.116922], [-0.880432, 4.819628, 5.113852]]}}, {"cell": "Σ5(310) tilt boundary with one I", "site": "in place of one Co, 0.2 Å from site 2, 14 neighbours at 2.60–3.08 Å and the next at 3.40", "energy_from_the_grain_eV": -1.393, "dft_version": "0.2.0", "k_mesh": [5, 4, 2], "energy_eV": -495012.0262140092, "stress_GPa": [[-1.9329, 0.0713, -0.0193], [0.0713, -1.016, -0.0577], [-0.0193, -0.0577, -2.0039]], "total_site_moment_bohr_magnetons": 184.65, "start_made_by": "relaxation in the learned potential PET-OMat", "start_angstrom": {"symbols": ["Co", "Co", "Co", "Co", "Co", "Co", "Co", "Co", "Co", "Co", "Co", "Co", "Co", "Co", "Co", "Co", "Co", "Co", "Co", "Co", "Co", "Co", "Co", "Co", "Co", "Co", "Co", "Co", "Co", "Co", "Co", "Co", "Co", "Co", "Co", "Co", "Co", "Co", "Co", "Co", "Co", "Co", "Co", "Co", "Co", "Co", "Co", "Co", "Co", "Co", "Co", "Co", "Co", "Co", "Co", "Co", "Co", "Co", "Co", "Co", "Co", "Co", "Co", "Co", "Co", "Co", "Co", "Co", "Co", "Co", "Co", "Co", "Co", "Co", "Co", "Co", "Co", "Co", "Co", "Co", "Co", "I", "Co", "Co", "Co", "Co", "Co", "Co", "Co", "Co", "Co", "Co", "Co", "Co", "Co", "Co"], "cell": [[3.5138, 5.555806, 0.0], [-7.0276, 5.555806, 0.0], [0.0, 1.111161, 18.178242]], "positions": [[-2.633901, 10.794227, 14.206045], [-0.867312, 6.936674, 14.59505], [-2.635838, 8.608458, 15.143447], [-4.421184, 4.698989, 15.73094], [-6.12539, 6.40787, 16.341303], [-0.892139, 8.05532, 16.819807], [-2.633529, 9.720976, 17.404034], [-4.390897, 5.838004, 17.948259], [-2.637681, 6.406302, 0.344263], [-0.882559, 8.073154, 0.879961], [-2.636371, 9.74891, 1.44599], [-0.879196, 5.836757, 1.941628], [-2.63869, 7.563826, 2.549306], [-0.882051, 9.194982, 3.094521], [-6.152604, 5.327544, 3.633734], [-0.880157, 7.012901, 4.009154], [-2.634242, 7.435927, 13.095855], [-0.878585, 9.201737, 13.09259], [-2.634069, 10.804224, 11.98663], [-0.866928, 6.947501, 11.591943], [-2.634462, 8.61436, 11.049974], [-4.422497, 4.701115, 10.470661], [-2.645358, 6.434596, 9.861639], [-0.893556, 8.065868, 9.367351], [-2.632816, 9.729643, 8.773135], [-4.388133, 5.823317, 8.280807], [-2.635825, 7.555224, 7.652393], [-0.881269, 9.184214, 7.121556], [-6.151526, 5.316849, 6.590814], [-0.873691, 7.001757, 6.204526], [-2.636772, 8.583883, 5.113971], [-4.398297, 4.831617, 5.10866], [0.9695, 5.2966, 14.24027], [-4.416524, 6.941738, 14.583365], [0.951453, 3.055843, 15.224806], [-4.360511, 10.245643, 15.742835], [0.866425, 6.411486, 16.355975], [-4.385191, 8.053458, 16.825714], [0.886504, 4.178572, 17.406518], [2.642782, 5.848925, 17.93804], [-6.147639, 6.415884, 0.333124], [-4.390138, 8.079886, 0.877071], [0.879919, 4.196647, 1.445482], [-4.394866, 5.837393, 1.938349], [0.877636, 2.010315, 2.54691], [-4.393227, 9.196643, 3.093939], [0.879695, 5.327439, 3.634571], [-4.395094, 7.013407, 4.011184], [-6.214567, 7.4023, 13.094551], [-4.398985, 9.201371, 13.091379], [0.971238, 5.307342, 11.950662], [-4.416153, 6.953128, 11.601446], [0.949874, 3.063347, 10.966946], [-4.359021, 10.245519, 10.4595], [-6.124145, 6.41891, 9.845823], [-4.383229, 8.063964, 9.361383], [0.886168, 4.188052, 8.771356], [2.643859, 5.835289, 8.293366], [0.878937, 2.008425, 7.668472], [-4.389829, 9.189433, 7.125899], [0.88055, 5.319482, 6.590207], [-4.397596, 7.003489, 6.208378], [0.87833, 3.030873, 5.112939], [2.63478, 4.832482, 5.110659], [-2.727811, 5.292954, 14.238166], [2.651938, 6.861492, 14.733902], [-2.709293, 3.044688, 15.224502], [-0.882754, 4.757564, 15.797589], [-2.646855, 6.424226, 16.325863], [-0.874386, 2.524332, 16.818314], [-2.647859, 4.179578, 17.402013], [-0.889478, 5.8408, 17.947632], [0.87682, 6.417418, 0.335098], [-0.880193, 2.524322, 0.876365], [-2.638731, 4.190183, 1.452632], [2.635406, 5.840005, 1.933806], [0.878446, 7.563988, 2.550934], [-0.877513, 3.639574, 3.093384], [-2.637875, 5.32594, 3.638121], [-0.877385, 1.457291, 4.012475], [0.937912, 7.415473, 13.094649], [-0.879962, 3.852082, 13.096673], [-2.726999, 5.303184, 11.951896], [2.651642, 6.873435, 11.448429], [-2.707475, 3.052258, 10.967418], [-0.881523, 4.757501, 10.410687], [0.86461, 6.422497, 9.830518], [-0.874282, 2.536553, 9.368827], [-2.646276, 4.187778, 8.775662], [-0.892264, 5.825281, 8.279961], [0.877814, 7.565756, 7.666039], [-0.879273, 3.633726, 7.12477], [-2.638773, 5.313468, 6.578782], [-0.877775, 1.447955, 6.211876], [-2.636361, 3.030339, 5.108284], [-0.875965, 4.831143, 5.109188]]}, "relaxed_by_dft_angstrom": {"symbols": ["Co", "Co", "Co", "Co", "Co", "Co", "Co", "Co", "Co", "Co", "Co", "Co", "Co", "Co", "Co", "Co", "Co", "Co", "Co", "Co", "Co", "Co", "Co", "Co", "Co", "Co", "Co", "Co", "Co", "Co", "Co", "Co", "Co", "Co", "Co", "Co", "Co", "Co", "Co", "Co", "Co", "Co", "Co", "Co", "Co", "Co", "Co", "Co", "Co", "Co", "Co", "Co", "Co", "Co", "Co", "Co", "Co", "Co", "Co", "Co", "Co", "Co", "Co", "Co", "Co", "Co", "Co", "Co", "Co", "Co", "Co", "Co", "Co", "Co", "Co", "Co", "Co", "Co", "Co", "Co", "Co", "I", "Co", "Co", "Co", "Co", "Co", "Co", "Co", "Co", "Co", "Co", "Co", "Co", "Co", "Co"], "cell": [[3.5138, 5.555806, 0.0], [-7.0276, 5.555806, 0.0], [0.0, 1.111161, 18.178242]], "positions": [[-2.626586, 10.803737, 14.208256], [-0.857094, 6.956109, 14.585121], [-2.63443, 8.606238, 15.145843], [-4.429129, 4.693948, 15.73634], [-6.122129, 6.406178, 16.352667], [-0.89628, 8.050151, 16.824953], [-2.631431, 9.718527, 17.415467], [-4.386402, 5.837272, 17.950453], [-2.63619, 6.40476, 0.34645], [-0.877959, 8.072009, 0.883073], [-2.635004, 9.748209, 1.44841], [-0.878182, 5.833867, 1.939818], [-2.636887, 7.561437, 2.553402], [-0.88327, 9.193376, 3.099526], [-6.152399, 5.327517, 3.632932], [-0.88042, 7.011205, 4.01056], [-2.648066, 7.424087, 13.097105], [-0.912224, 9.182018, 13.095557], [-2.623106, 10.811125, 11.98375], [-0.858512, 6.959783, 11.607138], [-2.632258, 8.607611, 11.047964], [-4.432972, 4.690517, 10.458427], [-2.644189, 6.42903, 9.8714], [-0.899231, 8.057739, 9.360954], [-2.630379, 9.726701, 8.758485], [-4.381598, 5.823609, 8.275846], [-2.63393, 7.552831, 7.647886], [-0.876436, 9.185089, 7.116462], [-6.151208, 5.3164, 6.592533], [-0.871732, 7.004074, 6.207146], [-2.636774, 8.585304, 5.111795], [-4.399716, 4.837831, 5.108102], [0.995565, 5.284237, 14.248124], [-4.43583, 6.970699, 14.584986], [0.941603, 3.057958, 15.233291], [-4.352535, 10.233414, 15.744926], [0.86438, 6.406743, 16.344679], [-4.379455, 8.053488, 16.84164], [0.884688, 4.183681, 17.408526], [2.642426, 5.847771, 17.938277], [-6.147338, 6.418208, 0.337853], [-4.391357, 8.079046, 0.883344], [0.879067, 4.194753, 1.447633], [-4.3941, 5.836338, 1.939788], [0.876789, 2.011321, 2.5514], [-4.391562, 9.196682, 3.098393], [0.880733, 5.323749, 3.633361], [-4.394728, 7.014505, 4.01063], [-6.243071, 7.441658, 13.094302], [-4.356714, 9.211744, 13.093191], [0.999767, 5.291302, 11.939134], [-4.435055, 6.978669, 11.60366], [0.941877, 3.060101, 10.954201], [-4.346405, 10.228943, 10.455706], [-6.118639, 6.414744, 9.833735], [-4.37645, 8.061459, 9.344779], [0.882837, 4.190397, 8.770901], [2.641314, 5.832593, 8.294752], [0.878299, 2.01083, 7.664403], [-4.392428, 9.189079, 7.119003], [0.880387, 5.31608, 6.591549], [-4.39939, 7.007961, 6.207982], [0.876887, 3.032549, 5.108658], [2.636159, 4.836719, 5.110696], [-2.767461, 5.29124, 14.249152], [2.664966, 6.859281, 14.740061], [-2.700164, 3.042324, 15.222686], [-0.883778, 4.752123, 15.763064], [-2.646305, 6.422569, 16.316039], [-0.874954, 2.524395, 16.831705], [-2.647024, 4.180849, 17.399862], [-0.89156, 5.839162, 17.944593], [0.876474, 6.415169, 0.333744], [-0.881453, 2.526502, 0.879899], [-2.638121, 4.1872, 1.454048], [2.634541, 5.839195, 1.935041], [0.878602, 7.562068, 2.555646], [-0.877512, 3.638899, 3.098547], [-2.637399, 5.321486, 3.635474], [-0.877828, 1.456912, 4.01424], [0.987515, 7.42925, 13.093176], [-0.89849, 3.897174, 13.088628], [-2.775254, 5.298863, 11.939694], [2.666724, 6.861966, 11.444768], [-2.702224, 3.044244, 10.964172], [-0.885764, 4.74985, 10.44074], [0.859073, 6.413716, 9.84131], [-0.875716, 2.531535, 9.357149], [-2.646446, 4.187447, 8.776842], [-0.895394, 5.822793, 8.282027], [0.875636, 7.563532, 7.668076], [-0.882133, 3.636851, 7.121604], [-2.637253, 5.312417, 6.577371], [-0.880582, 1.451991, 6.213844], [-2.636675, 3.03057, 5.106092], [-0.874699, 4.835509, 5.108904]]}}, {"cell": "Σ5(310) tilt boundary with one I", "site": "in place of one Co, 0.1 Å from site 3, with like sites only 2.21 Å apart, 10 neighbours at 2.36–2.80 Å and the next at 3.41", "energy_from_the_grain_eV": -1.341, "dft_version": "0.2.0", "k_mesh": [5, 4, 2], "energy_eV": -495011.9551632058, "stress_GPa": [[-2.0645, 0.0661, -0.0575], [0.0661, -1.1795, -0.1725], [-0.0575, -0.1725, -2.278]], "total_site_moment_bohr_magnetons": 184.44, "start_made_by": "relaxation in the learned potential PET-OMat", "start_angstrom": {"symbols": ["Co", "Co", "Co", "Co", "Co", "Co", "Co", "Co", "Co", "Co", "Co", "Co", "Co", "Co", "Co", "Co", "Co", "Co", "Co", "Co", "Co", "Co", "Co", "Co", "Co", "Co", "Co", "Co", "Co", "Co", "Co", "Co", "Co", "Co", "Co", "Co", "Co", "Co", "Co", "Co", "Co", "Co", "Co", "Co", "Co", "Co", "Co", "Co", "Co", "Co", "Co", "Co", "Co", "Co", "Co", "Co", "Co", "Co", "Co", "Co", "Co", "Co", "Co", "Co", "I", "Co", "Co", "Co", "Co", "Co", "Co", "Co", "Co", "Co", "Co", "Co", "Co", "Co", "Co", "Co", "Co", "Co", "Co", "Co", "Co", "Co", "Co", "Co", "Co", "Co", "Co", "Co", "Co", "Co", "Co", "Co"], "cell": [[3.5138, 5.555806, 0.0], [-7.0276, 5.555806, 0.0], [0.0, 1.111161, 18.178242]], "positions": [[-2.616539, 10.800706, 14.204334], [-0.833752, 7.02847, 14.638586], [-2.632279, 8.623252, 15.139376], [-4.460421, 4.698657, 15.828728], [-6.169277, 6.413461, 16.330581], [-0.872691, 8.060969, 16.843498], [-2.6496, 9.722018, 17.394252], [-4.409533, 5.84933, 17.955926], [-2.641232, 6.414786, 0.351267], [-0.881937, 8.083117, 0.88318], [-2.639496, 9.744051, 1.457079], [-0.874864, 5.845932, 1.946884], [-2.633701, 7.570194, 2.56898], [-0.875538, 9.198036, 3.101367], [-6.151515, 5.327016, 3.643095], [-0.870866, 7.016538, 4.019269], [-2.690528, 7.456717, 13.054216], [-0.985502, 9.130023, 12.934006], [-2.624326, 10.814643, 11.973755], [-0.883421, 6.958632, 11.538959], [-2.647292, 8.626739, 11.016474], [-4.427779, 4.694573, 10.452061], [-2.633756, 6.459717, 9.806452], [-0.874962, 8.079979, 9.360202], [-2.648743, 9.738689, 8.777505], [-4.403896, 5.833343, 8.288798], [-2.636193, 7.579894, 7.639888], [-0.871036, 9.197889, 7.133353], [-6.154925, 5.315327, 6.592422], [-0.867591, 7.010192, 6.215397], [-2.636766, 8.587905, 5.115487], [-4.391507, 4.835536, 5.116739], [0.869712, 5.266505, 14.205228], [-4.454547, 7.039316, 14.687935], [0.852183, 3.069113, 15.125589], [-4.39369, 10.244514, 15.682688], [0.903961, 6.397946, 16.338884], [-4.409896, 8.079017, 16.844752], [0.885376, 4.166044, 17.398262], [2.638053, 5.826335, 17.947183], [-6.151991, 6.408865, 0.349615], [-4.39489, 8.07467, 0.904567], [0.881818, 4.193527, 1.453713], [-4.39549, 5.837233, 1.952275], [0.873205, 2.009824, 2.557908], [-4.395905, 9.19721, 3.104974], [0.875311, 5.329778, 3.640149], [-4.396552, 7.015003, 4.017986], [-6.092512, 7.395055, 13.071946], [-4.406191, 9.259682, 13.090964], [0.8697, 5.278905, 11.982577], [-4.400131, 6.962821, 11.492857], [0.877956, 3.075669, 11.031897], [-4.397199, 10.254843, 10.50383], [-6.165275, 6.426574, 9.85761], [-4.402728, 8.085952, 9.343785], [0.881192, 4.186064, 8.786592], [2.630556, 5.825274, 8.298321], [0.869801, 2.007236, 7.670394], [-4.403415, 9.192451, 7.117087], [0.876655, 5.322181, 6.594436], [-4.402569, 7.003647, 6.214083], [0.876534, 3.033385, 5.118554], [2.631266, 4.840348, 5.112755], [-2.644088, 5.174881, 14.151989], [2.656334, 6.911574, 14.568137], [-2.599611, 2.940807, 15.259298], [-0.808851, 4.718168, 15.826804], [-2.639116, 6.4665, 16.417064], [-0.858887, 2.499725, 16.827942], [-2.628936, 4.184171, 17.421611], [-0.863847, 5.849247, 17.96207], [0.888983, 6.416456, 0.337101], [-0.873055, 2.525209, 0.879934], [-2.634881, 4.198664, 1.453761], [2.634294, 5.836086, 1.942941], [0.880313, 7.567921, 2.547402], [-0.879381, 3.645144, 3.099239], [-2.633641, 5.332205, 3.642952], [-0.883213, 1.461844, 4.018066], [0.876262, 7.444232, 13.082521], [-0.756443, 3.565807, 12.96541], [-2.645938, 5.279836, 11.795292], [2.643554, 6.933543, 11.58], [-2.625412, 3.051198, 11.032792], [-0.846078, 4.702412, 10.465243], [0.887892, 6.429932, 9.866275], [-0.875678, 2.520157, 9.376634], [-2.63054, 4.194542, 8.797937], [-0.867931, 5.835557, 8.289973], [0.883116, 7.569957, 7.679533], [-0.88, 3.638662, 7.137749], [-2.63432, 5.324822, 6.601512], [-0.882902, 1.450091, 6.217232], [-2.635704, 3.03675, 5.120532], [-0.880145, 4.835387, 5.119034]]}, "relaxed_by_dft_angstrom": {"symbols": ["Co", "Co", "Co", "Co", "Co", "Co", "Co", "Co", "Co", "Co", "Co", "Co", "Co", "Co", "Co", "Co", "Co", "Co", "Co", "Co", "Co", "Co", "Co", "Co", "Co", "Co", "Co", "Co", "Co", "Co", "Co", "Co", "Co", "Co", "Co", "Co", "Co", "Co", "Co", "Co", "Co", "Co", "Co", "Co", "Co", "Co", "Co", "Co", "Co", "Co", "Co", "Co", "Co", "Co", "Co", "Co", "Co", "Co", "Co", "Co", "Co", "Co", "Co", "Co", "I", "Co", "Co", "Co", "Co", "Co", "Co", "Co", "Co", "Co", "Co", "Co", "Co", "Co", "Co", "Co", "Co", "Co", "Co", "Co", "Co", "Co", "Co", "Co", "Co", "Co", "Co", "Co", "Co", "Co", "Co", "Co"], "cell": [[3.5138, 5.555806, 0.0], [-7.0276, 5.555806, 0.0], [0.0, 1.111161, 18.178242]], "positions": [[-2.610969, 10.795941, 14.211931], [-0.846007, 7.071233, 14.664285], [-2.638419, 8.643048, 15.13511], [-4.445235, 4.709794, 15.819772], [-6.169165, 6.423446, 16.330994], [-0.867127, 8.073562, 16.86779], [-2.650245, 9.728105, 17.397716], [-4.408761, 5.852847, 17.95339], [-2.64301, 6.422936, 0.354131], [-0.882301, 8.0916, 0.891403], [-2.640127, 9.747781, 1.460596], [-0.873688, 5.850758, 1.949294], [-2.635776, 7.5713, 2.568749], [-0.878913, 9.203573, 3.108936], [-6.15038, 5.328748, 3.646002], [-0.873396, 7.022644, 4.022148], [-2.716605, 7.454623, 13.060865], [-1.009392, 9.080188, 12.894243], [-2.65172, 10.795624, 11.969681], [-0.888349, 6.965229, 11.549028], [-2.680229, 8.602339, 11.008326], [-4.455848, 4.667191, 10.459638], [-2.635692, 6.455605, 9.805767], [-0.882573, 8.067959, 9.352779], [-2.655007, 9.726813, 8.76787], [-4.405516, 5.821517, 8.290048], [-2.63774, 7.572819, 7.637128], [-0.869332, 9.195592, 7.134308], [-6.155574, 5.307298, 6.592518], [-0.864783, 7.011767, 6.218701], [-2.636674, 8.587222, 5.111893], [-4.38867, 4.837413, 5.120737], [0.862662, 5.292643, 14.21216], [-4.441541, 7.057345, 14.722], [0.849846, 3.086205, 15.118351], [-4.398144, 10.25258, 15.683381], [0.902848, 6.408741, 16.343139], [-4.419098, 8.094254, 16.862466], [0.882636, 4.176867, 17.40068], [2.640624, 5.835609, 17.947113], [-6.150772, 6.415675, 0.353523], [-4.396633, 8.085536, 0.908877], [0.883564, 4.197566, 1.457284], [-4.397258, 5.842007, 1.95355], [0.876623, 2.01346, 2.567294], [-4.394658, 9.199912, 3.112543], [0.875346, 5.333141, 3.640478], [-4.39395, 7.017062, 4.022928], [-6.066603, 7.365567, 13.076457], [-4.426843, 9.263288, 13.095428], [0.895174, 5.289583, 11.982406], [-4.408323, 6.941058, 11.487642], [0.901131, 3.064597, 11.024565], [-4.400322, 10.258308, 10.475171], [-6.166927, 6.41325, 9.849372], [-4.409507, 8.072733, 9.332128], [0.882616, 4.177678, 8.772026], [2.629837, 5.822194, 8.286555], [0.86659, 1.998073, 7.662225], [-4.40627, 9.187124, 7.105779], [0.875206, 5.319292, 6.594152], [-4.404602, 7.000293, 6.217681], [0.872959, 3.035798, 5.115871], [2.628877, 4.847958, 5.112762], [-2.644158, 5.158219, 14.115953], [2.657299, 6.922677, 14.570852], [-2.587019, 2.944715, 15.273063], [-0.822353, 4.746491, 15.81502], [-2.635733, 6.47318, 16.407938], [-0.852161, 2.513361, 16.840193], [-2.624888, 4.191722, 17.438873], [-0.864925, 5.855199, 17.964491], [0.891947, 6.420441, 0.342556], [-0.86781, 2.531898, 0.889654], [-2.634578, 4.205024, 1.458208], [2.636607, 5.838244, 1.947751], [0.879839, 7.575336, 2.556616], [-0.877056, 3.649814, 3.106439], [-2.633735, 5.333658, 3.643144], [-0.883811, 1.466976, 4.016664], [0.87671, 7.465119, 13.077807], [-0.691986, 3.523331, 12.954751], [-2.6493, 5.222712, 11.753797], [2.654592, 6.940783, 11.583204], [-2.62367, 3.022764, 11.018758], [-0.818537, 4.694517, 10.479163], [0.889952, 6.420777, 9.861603], [-0.863975, 2.514294, 9.371135], [-2.629285, 4.18975, 8.801287], [-0.866887, 5.827161, 8.29109], [0.884374, 7.567954, 7.681499], [-0.882782, 3.639359, 7.134994], [-2.632052, 5.319931, 6.60643], [-0.887795, 1.454825, 6.213557], [-2.633439, 3.039656, 5.118585], [-0.880263, 4.841002, 5.11865]]}}, {"cell": "Σ5(310) tilt boundary with one I", "site": "in place of one Co, 0.1 Å from site 1, 10 neighbours at 2.49–2.75 Å and the next at 3.43", "energy_from_the_grain_eV": -1.068, "dft_version": "0.2.0", "k_mesh": [5, 4, 2], "energy_eV": -495011.6827357886, "stress_GPa": [[-1.9794, 0.0777, -0.0275], [0.0777, -0.9268, -0.048], [-0.0275, -0.048, -2.2644]], "total_site_moment_bohr_magnetons": 184.12, "start_made_by": "relaxation in the learned potential PET-OMat", "start_angstrom": {"symbols": ["Co", "Co", "Co", "Co", "Co", "Co", "Co", "Co", "Co", "Co", "Co", "Co", "Co", "Co", "Co", "Co", "Co", "Co", "Co", "Co", "Co", "Co", "Co", "Co", "Co", "Co", "Co", "Co", "Co", "Co", "Co", "Co", "Co", "Co", "Co", "Co", "Co", "Co", "Co", "Co", "Co", "Co", "Co", "Co", "Co", "Co", "Co", "Co", "Co", "Co", "Co", "Co", "Co", "Co", "Co", "Co", "Co", "Co", "Co", "Co", "Co", "Co", "Co", "Co", "Co", "Co", "Co", "Co", "Co", "Co", "Co", "Co", "Co", "Co", "Co", "Co", "Co", "Co", "Co", "Co", "I", "Co", "Co", "Co", "Co", "Co", "Co", "Co", "Co", "Co", "Co", "Co", "Co", "Co", "Co", "Co"], "cell": [[3.5138, 5.555806, 0.0], [-7.0276, 5.555806, 0.0], [0.0, 1.111161, 18.178242]], "positions": [[-2.693567, 10.828438, 14.216442], [-0.93694, 6.884978, 14.734631], [-2.659022, 8.614039, 15.147008], [-4.427669, 4.705411, 15.707093], [-6.127241, 6.417095, 16.342291], [-0.907237, 8.062168, 16.842407], [-2.63263, 9.72438, 17.404158], [-4.394463, 5.830218, 17.953925], [-2.645657, 6.400596, 0.339923], [-0.885477, 8.073778, 0.890196], [-2.636469, 9.745908, 1.450864], [-0.88192, 5.831545, 1.935716], [-2.638237, 7.559102, 2.551387], [-0.883479, 9.1913, 3.097937], [-6.156189, 5.327382, 3.636476], [-0.879469, 7.009686, 4.01323], [-2.585027, 7.404853, 13.095224], [-1.084807, 9.435838, 13.093095], [-2.69138, 10.839463, 11.974623], [-0.936307, 6.896039, 11.450599], [-2.657103, 8.621227, 11.045948], [-4.427964, 4.708695, 10.493274], [-2.66017, 6.410857, 9.87199], [-0.909728, 8.07378, 9.343418], [-2.632364, 9.733741, 8.772737], [-4.39376, 5.815863, 8.272913], [-2.643781, 7.549092, 7.660954], [-0.88703, 9.183271, 7.108458], [-6.152256, 5.316435, 6.582517], [-0.879729, 6.994394, 6.213099], [-2.638015, 8.58252, 5.110443], [-4.399021, 4.832091, 5.10398], [0.947375, 5.208924, 14.248383], [-4.401263, 6.913429, 14.555497], [0.923896, 3.069459, 15.162441], [-4.370653, 10.255943, 15.763096], [0.878293, 6.391965, 16.363562], [-4.383321, 8.046127, 16.816063], [0.885142, 4.16822, 17.4033], [2.64572, 5.844309, 17.948338], [-6.136412, 6.410994, 0.347112], [-4.389147, 8.074961, 0.875232], [0.879753, 4.194345, 1.440441], [-4.393303, 5.832007, 1.944493], [0.879096, 2.01026, 2.55048], [-4.39312, 9.19601, 3.093233], [0.880582, 5.325758, 3.627966], [-4.394617, 7.013593, 4.00969], [-6.213672, 7.446656, 13.095003], [-4.369517, 9.174996, 13.09293], [0.946827, 5.218421, 11.943806], [-4.400796, 6.924951, 11.630512], [0.923588, 3.076237, 11.030634], [-4.370003, 10.256645, 10.4406], [-6.126386, 6.429329, 9.84413], [-4.382901, 8.056814, 9.372551], [0.886628, 4.17776, 8.775091], [2.648537, 5.831789, 8.282162], [0.888718, 2.005819, 7.650839], [-4.386427, 9.185599, 7.12846], [0.879027, 5.317093, 6.599447], [-4.390714, 7.00103, 6.203365], [0.878948, 3.02823, 5.11231], [2.628768, 4.830312, 5.111962], [-2.643908, 5.224389, 14.211162], [2.69829, 6.947634, 14.772299], [-2.651623, 3.09027, 15.335772], [-0.861274, 4.684334, 15.714281], [-2.659112, 6.400179, 16.316394], [-0.862323, 2.516854, 16.868279], [-2.647041, 4.184096, 17.417429], [-0.890065, 5.834701, 17.936608], [0.873116, 6.416528, 0.33998], [-0.878293, 2.529329, 0.891097], [-2.638976, 4.192407, 1.462649], [2.635943, 5.840932, 1.934815], [0.876345, 7.562776, 2.552857], [-0.876551, 3.637619, 3.096788], [-2.635589, 5.324729, 3.64217], [-0.878753, 1.455414, 4.012098], [0.894322, 7.541916, 13.094051], [-0.698386, 3.907095, 13.095596], [-2.644093, 5.233745, 11.980392], [2.698277, 6.957539, 11.411467], [-2.65262, 3.097094, 10.854196], [-0.861012, 4.686511, 10.488867], [0.878525, 6.404143, 9.822191], [-0.860226, 2.531205, 9.318459], [-2.647621, 4.190779, 8.759308], [-0.893227, 5.818476, 8.295113], [0.874431, 7.565558, 7.660216], [-0.877915, 3.637483, 7.109899], [-2.637453, 5.315544, 6.567131], [-0.880279, 1.448872, 6.20921], [-2.636578, 3.02948, 5.110149], [-0.869889, 4.833, 5.104505]]}, "relaxed_by_dft_angstrom": {"symbols": ["Co", "Co", "Co", "Co", "Co", "Co", "Co", "Co", "Co", "Co", "Co", "Co", "Co", "Co", "Co", "Co", "Co", "Co", "Co", "Co", "Co", "Co", "Co", "Co", "Co", "Co", "Co", "Co", "Co", "Co", "Co", "Co", "Co", "Co", "Co", "Co", "Co", "Co", "Co", "Co", "Co", "Co", "Co", "Co", "Co", "Co", "Co", "Co", "Co", "Co", "Co", "Co", "Co", "Co", "Co", "Co", "Co", "Co", "Co", "Co", "Co", "Co", "Co", "Co", "Co", "Co", "Co", "Co", "Co", "Co", "Co", "Co", "Co", "Co", "Co", "Co", "Co", "Co", "Co", "Co", "I", "Co", "Co", "Co", "Co", "Co", "Co", "Co", "Co", "Co", "Co", "Co", "Co", "Co", "Co", "Co"], "cell": [[3.5138, 5.555806, 0.0], [-7.0276, 5.555806, 0.0], [0.0, 1.111161, 18.178242]], "positions": [[-2.714432, 10.847103, 14.218528], [-0.938877, 6.877157, 14.740804], [-2.653052, 8.617442, 15.138737], [-4.432297, 4.703887, 15.699811], [-6.126527, 6.422704, 16.35184], [-0.909621, 8.065728, 16.844963], [-2.632743, 9.721313, 17.405225], [-4.395623, 5.826123, 17.945959], [-2.645467, 6.399397, 0.339161], [-0.884536, 8.07167, 0.893305], [-2.634647, 9.745782, 1.45186], [-0.883362, 5.82958, 1.935747], [-2.638113, 7.55845, 2.554504], [-0.883332, 9.190194, 3.102938], [-6.154529, 5.32498, 3.635964], [-0.88375, 7.008683, 4.016681], [-2.59492, 7.373783, 13.095461], [-1.119193, 9.394443, 13.085609], [-2.712545, 10.857966, 11.972492], [-0.942506, 6.886163, 11.443358], [-2.652696, 8.62304, 11.053729], [-4.435776, 4.708775, 10.495537], [-2.665471, 6.402883, 9.866775], [-0.915826, 8.077146, 9.340912], [-2.634316, 9.730169, 8.772093], [-4.396469, 5.812049, 8.277634], [-2.64524, 7.544095, 7.66134], [-0.891348, 9.184634, 7.10531], [-6.1518, 5.318433, 6.584817], [-0.882316, 6.998021, 6.217522], [-2.639302, 8.585385, 5.107815], [-4.39898, 4.838401, 5.104832], [0.968072, 5.227183, 14.254681], [-4.403419, 6.91943, 14.568335], [0.924661, 3.076356, 15.152583], [-4.370124, 10.254478, 15.767836], [0.879902, 6.394621, 16.367843], [-4.378557, 8.046211, 16.818093], [0.888952, 4.16803, 17.406966], [2.647573, 5.845091, 17.952317], [-6.134491, 6.412776, 0.350281], [-4.38724, 8.073677, 0.880284], [0.879545, 4.192265, 1.445166], [-4.391511, 5.830115, 1.944068], [0.881662, 2.010068, 2.555109], [-4.392488, 9.197068, 3.097715], [0.880325, 5.325415, 3.627654], [-4.392912, 7.014183, 4.009722], [-6.204613, 7.441133, 13.095982], [-4.343995, 9.206694, 13.092648], [0.966905, 5.236566, 11.934207], [-4.402038, 6.929061, 11.621666], [0.926098, 3.081798, 11.042883], [-4.368691, 10.254893, 10.434347], [-6.123369, 6.436336, 9.834097], [-4.378305, 8.057563, 9.367632], [0.891683, 4.178874, 8.773967], [2.650705, 5.832616, 8.27879], [0.890743, 2.009065, 7.64557], [-4.384217, 9.187115, 7.121834], [0.878917, 5.316026, 6.600126], [-4.389468, 7.003125, 6.203909], [0.880619, 3.032135, 5.105844], [2.62914, 4.8381, 5.112142], [-2.647711, 5.216042, 14.206382], [2.699919, 6.968689, 14.796875], [-2.652021, 3.088548, 15.319923], [-0.856172, 4.675605, 15.706125], [-2.659951, 6.393455, 16.321491], [-0.861922, 2.522959, 16.883455], [-2.64788, 4.179793, 17.418331], [-0.889683, 5.830092, 17.930544], [0.872115, 6.413789, 0.342136], [-0.878692, 2.52923, 0.897028], [-2.639949, 4.18917, 1.457918], [2.636943, 5.840229, 1.93776], [0.875136, 7.5628, 2.559483], [-0.876611, 3.638446, 3.101955], [-2.635476, 5.318883, 3.638729], [-0.876599, 1.457273, 4.012648], [0.899553, 7.526932, 13.09003], [-0.686853, 3.874363, 13.092548], [-2.64981, 5.223283, 11.983167], [2.701318, 6.980841, 11.386187], [-2.656284, 3.095877, 10.863518], [-0.85566, 4.674626, 10.496656], [0.87933, 6.407399, 9.816525], [-0.859494, 2.536605, 9.302389], [-2.651945, 4.188083, 8.758641], [-0.894484, 5.811849, 8.303525], [0.87111, 7.567008, 7.656483], [-0.877965, 3.642454, 7.105602], [-2.637709, 5.308538, 6.576469], [-0.882408, 1.457881, 6.210038], [-2.639537, 3.031536, 5.102283], [-0.870076, 4.836875, 5.10511]]}}, {"cell": "clean Σ5(100) twist boundary", "dft_version": "0.2.0", "k_mesh": [4, 4, 2], "energy_eV": -513145.8008726877, "stress_GPa": [[2.1205, -0.0032, 0.052], [-0.0032, 2.1253, -0.1039], [0.052, -0.1039, 0.7762]], "total_site_moment_bohr_magnetons": 195.7, "start_made_by": "relaxation in the learned potential PET-OMat", "start_angstrom": {"symbols": ["Co", "Co", "Co", "Co", "Co", "Co", "Co", "Co", "Co", "Co", "Co", "Co", "Co", "Co", "Co", "Co", "Co", "Co", "Co", "Co", "Co", "Co", "Co", "Co", "Co", "Co", "Co", "Co", "Co", "Co", "Co", "Co", "Co", "Co", "Co", "Co", "Co", "Co", "Co", "Co", "Co", "Co", "Co", "Co", "Co", "Co", "Co", "Co", "Co", "Co", "Co", "Co", "Co", "Co", "Co", "Co", "Co", "Co", "Co", "Co", "Co", "Co", "Co", "Co", "Co", "Co", "Co", "Co", "Co", "Co", "Co", "Co", "Co", "Co", "Co", "Co", "Co", "Co", "Co", "Co", "Co", "Co", "Co", "Co", "Co", "Co", "Co", "Co", "Co", "Co", "Co", "Co", "Co", "Co", "Co", "Co", "Co", "Co", "Co", "Co"], "cell": [[7.453895, -2.484632, 0.0], [2.484632, 7.453895, 0.0], [0.041411, -0.082821, 18.012229]], "positions": [[7.555285, 2.411191, 14.566749], [2.457577, 2.412761, 14.564645], [2.53662, 4.83325, 14.547994], [4.999454, 2.428413, 14.39701], [7.508661, -0.006897, 14.579157], [8.761604, 3.664341, 16.238944], [3.777966, 3.635213, 16.248772], [6.243269, 1.19243, 16.242713], [1.264661, 1.160509, 16.253542], [1.291151, 3.660859, 16.351185], [2.486001, 7.464932, 0.010518], [7.440442, 0.000803, 0.009139], [7.444361, 2.511895, 0.010707], [2.500426, 2.479785, 0.010321], [2.503322, 4.995065, 0.011922], [1.223394, 1.243916, 1.786878], [1.245772, 3.738006, 1.681547], [8.720062, 3.747938, 1.788441], [3.739682, 3.717143, 1.787354], [6.204811, 1.275381, 1.787699], [2.422438, 2.496818, 3.469056], [2.486878, 4.914631, 3.468794], [2.488417, 7.46432, 3.637353], [7.458682, 0.075435, 3.467399], [7.521989, 2.493816, 3.467871], [2.769241, 5.7717, 12.472725], [7.165768, -0.792041, 12.474829], [6.664953, 2.788164, 12.49148], [8.703415, 1.23207, 12.642464], [3.291428, 2.215989, 12.460317], [6.980185, 1.015601, 10.80053], [1.482067, 2.015431, 10.790702], [8.460918, 2.968712, 10.796761], [2.963584, 3.974241, 10.785932], [7.464391, -2.47404, 10.688289], [8.698516, 1.25148, 9.016727], [3.215246, 2.239615, 9.018106], [2.741839, 5.705359, 9.016538], [7.203685, -0.715155, 9.016925], [6.733015, 2.747258, 9.015323], [2.964139, 3.974005, 7.240367], [4.972838, 2.495453, 7.345698], [6.980726, 1.01503, 7.238804], [1.48323, 2.018467, 7.239891], [8.462793, 2.970995, 7.239546], [7.170519, -0.787765, 5.558189], [6.658802, 2.782363, 5.558451], [8.699477, 1.253781, 5.389892], [3.285895, 2.209428, 5.559846], [2.773953, 5.778308, 5.559375], [2.586021, -0.073441, 14.566749], [7.426841, 4.897393, 14.564645], [5.021252, -0.136013, 14.547994], [2.514822, 7.397676, 14.39701], [5.024029, 4.962367, 14.579157], [3.792341, 1.17971, 16.238944], [6.262598, -1.33405, 16.248772], [3.758637, 6.161694, 16.242713], [6.233924, 3.645141, 16.253542], [6.260415, 6.145491, 16.351185], [4.970633, 2.495669, 0.010518], [4.95581, 4.970066, 0.009139], [2.475097, 0.027263, 0.010707], [7.469689, 4.964416, 0.010321], [4.987954, 0.025801, 0.011922], [6.192657, 3.728548, 1.786878], [6.215035, 6.222638, 1.681547], [3.750799, 1.263307, 1.788441], [6.224313, -1.25212, 1.787354], [3.720179, 6.244645, 1.787699], [7.391701, 4.98145, 3.469056], [4.97151, -0.054632, 3.468794], [4.973049, 2.495057, 3.637353], [4.97405, 5.044698, 3.467399], [2.552725, 0.009185, 3.467871], [5.253872, 0.802436, 12.472725], [4.681136, 4.177223, 12.474829], [1.69569, 0.303532, 12.49148], [3.734152, -1.252562, 12.642464], [8.260691, 4.700621, 12.460317], [4.495553, 5.984865, 10.80053], [6.451331, 4.500063, 10.790702], [3.491655, 0.48408, 10.796761], [5.448216, -0.995022, 10.785932], [4.979759, 2.495223, 10.688289], [3.729253, -1.233151, 9.016727], [8.184509, 4.724247, 9.018106], [5.226471, 0.736095, 9.016538], [4.719053, 4.254109, 9.016925], [1.763752, 0.262626, 9.015323], [5.448771, -0.995259, 7.240367], [7.45747, -2.473811, 7.345698], [4.496095, 5.984294, 7.238804], [6.452494, 4.503098, 7.239891], [3.49353, 0.486364, 7.239546], [4.685887, 4.181498, 5.558189], [1.689539, 0.297731, 5.558451], [3.730213, -1.230851, 5.389892], [8.255159, 4.69406, 5.559846], [5.258585, 0.809045, 5.559375]]}, "relaxed_by_dft_angstrom": {"symbols": ["Co", "Co", "Co", "Co", "Co", "Co", "Co", "Co", "Co", "Co", "Co", "Co", "Co", "Co", "Co", "Co", "Co", "Co", "Co", "Co", "Co", "Co", "Co", "Co", "Co", "Co", "Co", "Co", "Co", "Co", "Co", "Co", "Co", "Co", "Co", "Co", "Co", "Co", "Co", "Co", "Co", "Co", "Co", "Co", "Co", "Co", "Co", "Co", "Co", "Co", "Co", "Co", "Co", "Co", "Co", "Co", "Co", "Co", "Co", "Co", "Co", "Co", "Co", "Co", "Co", "Co", "Co", "Co", "Co", "Co", "Co", "Co", "Co", "Co", "Co", "Co", "Co", "Co", "Co", "Co", "Co", "Co", "Co", "Co", "Co", "Co", "Co", "Co", "Co", "Co", "Co", "Co", "Co", "Co", "Co", "Co", "Co", "Co", "Co", "Co"], "cell": [[7.453895, -2.484632, 0.0], [2.484632, 7.453895, 0.0], [0.041411, -0.082821, 18.012229]], "positions": [[7.574829, 2.418711, 14.557733], [2.432145, 2.408647, 14.555177], [2.541164, 4.8124, 14.54188], [4.997622, 2.438359, 14.390403], [7.501468, 0.018266, 14.568661], [8.760157, 3.667073, 16.238679], [3.775393, 3.638, 16.252567], [6.242209, 1.196888, 16.241998], [1.262055, 1.164891, 16.256473], [1.288668, 3.663792, 16.35432], [2.48478, 7.466717, 0.010639], [7.432556, 0.006865, 0.010212], [7.447611, 2.520779, 0.010316], [2.496038, 2.474037, 0.010935], [2.510206, 4.99364, 0.011153], [1.222444, 1.245851, 1.785334], [1.245297, 3.739597, 1.678866], [8.720533, 3.748169, 1.787261], [3.738557, 3.717602, 1.785328], [6.205424, 1.27712, 1.787202], [2.399749, 2.491655, 3.476951], [2.492056, 4.89271, 3.477289], [2.486952, 7.46588, 3.64385], [7.45224, 0.099365, 3.477366], [7.544876, 2.500732, 3.477572], [2.786984, 5.782823, 12.481741], [7.147217, -0.809918, 12.484297], [6.650999, 2.804309, 12.497594], [8.710272, 1.224636, 12.649071], [3.307243, 2.195138, 12.470813], [6.981502, 1.012804, 10.800795], [1.482753, 2.0117, 10.786907], [8.463848, 2.965188, 10.797476], [2.965526, 3.969527, 10.783001], [7.465246, -2.477787, 10.685154], [8.699212, 1.249433, 9.016606], [3.215365, 2.22967, 9.017033], [2.750897, 5.702629, 9.016929], [7.196454, -0.715217, 9.016311], [6.736006, 2.75362, 9.016092], [2.965117, 3.972084, 7.241911], [4.973826, 2.494118, 7.348379], [6.981194, 1.015268, 7.239984], [1.482923, 2.017292, 7.241917], [8.464552, 2.970443, 7.240043], [7.152775, -0.802818, 5.550295], [6.644372, 2.799658, 5.549956], [8.699845, 1.251672, 5.383395], [3.301175, 2.189917, 5.549879], [2.793218, 5.792469, 5.549673], [2.605566, -0.06592, 14.557733], [7.401409, 4.893279, 14.555177], [5.025795, -0.156864, 14.54188], [2.51299, 7.407622, 14.390403], [5.016837, 4.987529, 14.568661], [3.790894, 1.182442, 16.238679], [6.260024, -1.331263, 16.252567], [3.757577, 6.166151, 16.241998], [6.231318, 3.649522, 16.256473], [6.257931, 6.148423, 16.35432], [4.969412, 2.497453, 0.010639], [4.947925, 4.976129, 0.010212], [2.478348, 0.036147, 0.010316], [7.465301, 4.958669, 0.010935], [4.994838, 0.024376, 0.011153], [6.191707, 3.730483, 1.785334], [6.21456, 6.224229, 1.678866], [3.751269, 1.263538, 1.787261], [6.223189, -1.251661, 1.785328], [3.720792, 6.246383, 1.787202], [7.369012, 4.976286, 3.476951], [4.976688, -0.076554, 3.477289], [4.971583, 2.496616, 3.64385], [4.967609, 5.068629, 3.477366], [2.575613, 0.016101, 3.477572], [5.271616, 0.813559, 12.481741], [4.662586, 4.159346, 12.484297], [1.681735, 0.319677, 12.497594], [3.741009, -1.259995, 12.649071], [8.276506, 4.679769, 12.470813], [4.49687, 5.982068, 10.800795], [6.452016, 4.496331, 10.786907], [3.494584, 0.480557, 10.797476], [5.450158, -0.999736, 10.783001], [4.980614, 2.491477, 10.685154], [3.729948, -1.235199, 9.016606], [8.184628, 4.714302, 9.017033], [5.235528, 0.733366, 9.016929], [4.711823, 4.254047, 9.016311], [1.766742, 0.268989, 9.016092], [5.449749, -0.99718, 7.241911], [7.458458, -2.475146, 7.348379], [4.496562, 5.984532, 7.239984], [6.452186, 4.501924, 7.241917], [3.495288, 0.485811, 7.240043], [4.668143, 4.166445, 5.550295], [1.675108, 0.315026, 5.549956], [3.730581, -1.232959, 5.383395], [8.270438, 4.674549, 5.549879], [5.27785, 0.823206, 5.549673]]}}, {"cell": "Σ5(100) twist boundary with one I", "site": "in place of one Co, 0.2 Å from site 3, 10 neighbours at 2.47–2.79 Å and the next at 3.40", "energy_from_the_grain_eV": -1.258, "dft_version": "0.2.0", "k_mesh": [4, 4, 2], "energy_eV": -515539.12058127625, "stress_GPa": [[0.1787, -0.0516, -0.2534], [-0.0516, 0.4819, 0.2144], [-0.2534, 0.2144, -1.2194]], "total_site_moment_bohr_magnetons": 192.6, "start_made_by": "relaxation in the learned potential PET-OMat", "start_angstrom": {"symbols": ["Co", "Co", "Co", "Co", "Co", "Co", "Co", "Co", "Co", "Co", "Co", "Co", "Co", "Co", "Co", "Co", "Co", "Co", "Co", "Co", "Co", "Co", "Co", "Co", "Co", "Co", "Co", "Co", "Co", "Co", "Co", "Co", "Co", "Co", "Co", "Co", "Co", "Co", "Co", "Co", "Co", "Co", "Co", "Co", "Co", "Co", "Co", "Co", "Co", "Co", "I", "Co", "Co", "Co", "Co", "Co", "Co", "Co", "Co", "Co", "Co", "Co", "Co", "Co", "Co", "Co", "Co", "Co", "Co", "Co", "Co", "Co", "Co", "Co", "Co", "Co", "Co", "Co", "Co", "Co", "Co", "Co", "Co", "Co", "Co", "Co", "Co", "Co", "Co", "Co", "Co", "Co", "Co", "Co", "Co", "Co", "Co", "Co", "Co", "Co"], "cell": [[7.453895, -2.484632, 0.0], [2.484632, 7.453895, 0.0], [0.041411, -0.082821, 18.012229]], "positions": [[7.62086, 2.269264, 14.577712], [2.572749, 2.413979, 14.562563], [2.628421, 4.744214, 14.493917], [5.085613, 2.259102, 14.438555], [7.700405, -0.134118, 14.588079], [8.821919, 3.533736, 16.254977], [3.855654, 3.503992, 16.314111], [6.350205, 1.00419, 16.248465], [1.31592, 1.091455, 16.383787], [1.389934, 3.560464, 16.377927], [2.560157, 7.315298, 0.045491], [7.527984, -0.11926, 0.055241], [7.542415, 2.361403, 0.055044], [2.58701, 2.337173, 0.047773], [2.594527, 4.863076, 0.045303], [1.311517, 1.090093, 1.765819], [1.34912, 3.609782, 1.733465], [8.80933, 3.591822, 1.841536], [3.818458, 3.579023, 1.796914], [6.280079, 1.125454, 1.839925], [2.476718, 2.325312, 3.478751], [2.61805, 4.744065, 3.564574], [2.52502, 7.367405, 3.641658], [7.576331, -0.067075, 3.459124], [7.596329, 2.353516, 3.492477], [2.65565, 5.883353, 12.448734], [7.022481, -0.607269, 12.448177], [6.594929, 3.022327, 12.58682], [8.638854, 1.308363, 12.626087], [3.22242, 2.394751, 12.397388], [6.890553, 1.189591, 10.798366], [1.392715, 2.167793, 10.732668], [8.360586, 3.117702, 10.793453], [2.865216, 4.127702, 10.714839], [7.385706, -2.312455, 10.68085], [8.59967, 1.411025, 8.994344], [3.142263, 2.377683, 9.003274], [2.661234, 5.870465, 9.003539], [7.110781, -0.553079, 8.994882], [6.653204, 2.902656, 8.994051], [2.875624, 4.129803, 7.276121], [4.910348, 2.656095, 7.327558], [6.889177, 1.17431, 7.208512], [1.401298, 2.160357, 7.253047], [8.370459, 3.121, 7.215496], [7.046797, -0.646523, 5.562418], [6.579181, 2.987506, 5.482924], [8.633944, 1.33426, 5.405718], [3.230039, 2.380989, 5.590628], [2.686606, 5.921553, 5.562318], [2.656554, -0.213186, 14.516583], [7.430841, 4.688082, 14.576751], [5.380767, -0.392405, 14.380384], [2.347092, 7.374265, 14.348481], [5.110939, 4.641061, 14.592988], [3.934773, 1.063587, 16.310803], [6.346226, -1.469771, 16.332578], [3.791872, 5.966131, 16.315808], [6.320827, 3.45527, 16.351545], [6.402633, 5.932153, 16.406249], [5.051103, 2.32452, 0.043937], [5.035538, 4.833651, 0.048889], [2.577174, -0.121477, 0.032067], [7.548623, 4.804074, 0.055459], [5.089082, -0.127055, 0.046508], [6.276602, 3.573551, 1.784117], [6.314973, 6.093084, 1.717008], [3.834516, 1.105836, 1.827475], [6.303093, -1.390198, 1.801395], [3.801409, 6.095499, 1.824914], [7.443293, 4.814918, 3.480036], [5.096663, -0.225988, 3.563828], [5.003226, 2.396206, 3.642237], [5.088534, 4.907126, 3.457884], [2.625815, -0.131152, 3.486557], [5.171092, 0.962203, 12.439914], [4.547025, 4.323151, 12.438988], [1.525526, 0.545717, 12.460837], [3.752546, -1.216996, 12.519638], [8.214297, 4.872433, 12.429888], [4.39653, 6.13836, 10.804918], [6.374797, 4.628301, 10.735554], [3.397513, 0.633407, 10.793697], [5.36691, -0.841196, 10.707774], [4.918963, 2.657651, 10.68725], [3.628853, -1.080427, 9.007146], [8.108469, 4.858928, 8.993148], [5.146244, 0.903008, 9.003552], [4.625839, 4.410731, 9.004296], [1.683414, 0.420037, 9.007593], [5.356955, -0.839212, 7.27707], [7.39825, -2.312818, 7.328578], [4.405097, 6.143409, 7.214859], [6.367642, 4.645988, 7.250947], [3.399408, 0.636241, 7.223475], [4.561279, 4.324139, 5.561251], [1.61437, 0.503784, 5.48241], [3.659966, -1.148165, 5.405443], [8.198481, 4.866932, 5.590258], [5.168, 0.949073, 5.562652]]}, "relaxed_by_dft_angstrom": {"symbols": ["Co", "Co", "Co", "Co", "Co", "Co", "Co", "Co", "Co", "Co", "Co", "Co", "Co", "Co", "Co", "Co", "Co", "Co", "Co", "Co", "Co", "Co", "Co", "Co", "Co", "Co", "Co", "Co", "Co", "Co", "Co", "Co", "Co", "Co", "Co", "Co", "Co", "Co", "Co", "Co", "Co", "Co", "Co", "Co", "Co", "Co", "Co", "Co", "Co", "Co", "I", "Co", "Co", "Co", "Co", "Co", "Co", "Co", "Co", "Co", "Co", "Co", "Co", "Co", "Co", "Co", "Co", "Co", "Co", "Co", "Co", "Co", "Co", "Co", "Co", "Co", "Co", "Co", "Co", "Co", "Co", "Co", "Co", "Co", "Co", "Co", "Co", "Co", "Co", "Co", "Co", "Co", "Co", "Co", "Co", "Co", "Co", "Co", "Co", "Co"], "cell": [[7.453895, -2.484632, 0.0], [2.484632, 7.453895, 0.0], [0.041411, -0.082821, 18.012229]], "positions": [[7.602215, 2.273816, 14.596876], [2.589097, 2.446878, 14.577968], [2.604538, 4.781576, 14.501698], [5.098192, 2.271599, 14.435054], [7.708906, -0.133308, 14.604809], [8.815412, 3.551904, 16.266145], [3.851415, 3.516963, 16.317915], [6.340479, 1.010236, 16.254952], [1.317752, 1.11532, 16.384018], [1.3839, 3.578445, 16.397626], [2.555178, 7.332111, 0.04545], [7.524098, -0.105117, 0.060557], [7.531932, 2.370642, 0.060429], [2.590851, 2.347004, 0.048546], [2.587284, 4.880052, 0.05032], [1.300799, 1.109781, 1.768137], [1.342128, 3.625259, 1.72407], [8.798332, 3.612059, 1.844038], [3.809888, 3.593152, 1.797162], [6.272029, 1.140232, 1.838967], [2.468537, 2.339782, 3.485809], [2.604674, 4.764554, 3.553245], [2.517354, 7.396904, 3.647553], [7.569241, -0.047898, 3.458547], [7.576986, 2.364134, 3.482077], [2.653426, 5.876697, 12.436875], [7.045682, -0.616371, 12.462615], [6.600619, 2.985481, 12.581106], [8.651385, 1.314008, 12.632933], [3.226176, 2.390804, 12.401883], [6.89428, 1.177889, 10.801814], [1.394109, 2.163231, 10.738821], [8.369571, 3.10263, 10.794312], [2.878302, 4.113709, 10.719218], [7.385229, -2.326758, 10.673159], [8.608697, 1.391536, 8.993143], [3.150907, 2.371074, 8.999441], [2.659561, 5.855378, 9.00082], [7.12014, -0.56305, 8.995642], [6.660276, 2.886257, 8.993589], [2.883606, 4.111469, 7.273673], [4.91811, 2.638098, 7.328238], [6.89979, 1.156703, 7.203476], [1.408031, 2.14635, 7.251652], [8.378594, 3.103227, 7.213811], [7.057274, -0.65872, 5.557613], [6.591616, 2.962921, 5.492414], [8.652947, 1.316141, 5.400094], [3.239607, 2.365266, 5.589969], [2.684439, 5.901897, 5.569585], [2.637289, -0.203199, 14.517431], [7.434596, 4.696944, 14.576924], [5.382612, -0.381528, 14.386542], [2.335446, 7.389389, 14.352614], [5.109377, 4.635811, 14.615924], [3.923183, 1.067825, 16.292606], [6.343457, -1.463724, 16.328259], [3.791593, 5.989514, 16.303928], [6.314583, 3.458473, 16.359921], [6.389213, 5.934362, 16.416345], [5.040866, 2.340015, 0.047222], [5.027903, 4.849257, 0.04923], [2.567539, -0.113074, 0.043337], [7.54492, 4.816773, 0.062727], [5.076255, -0.11112, 0.043925], [6.26422, 3.591623, 1.78101], [6.306828, 6.107766, 1.71188], [3.828423, 1.121933, 1.834224], [6.293735, -1.376091, 1.79625], [3.790081, 6.115377, 1.830733], [7.437477, 4.825822, 3.487193], [5.085838, -0.20786, 3.55411], [4.998129, 2.423752, 3.645566], [5.08469, 4.923585, 3.457803], [2.607478, -0.119848, 3.48232], [5.153198, 0.933032, 12.425772], [4.559521, 4.326515, 12.451136], [1.557173, 0.502226, 12.406628], [3.738382, -1.218351, 12.487506], [8.203227, 4.879674, 12.426503], [4.402543, 6.114362, 10.784407], [6.382795, 4.614106, 10.73905], [3.407612, 0.633041, 10.771336], [5.374331, -0.850263, 10.707717], [4.917992, 2.649149, 10.682992], [3.639446, -1.101375, 9.002715], [8.118025, 4.846444, 8.99462], [5.153853, 0.892226, 8.999944], [4.63454, 4.395937, 8.998307], [1.689234, 0.406591, 9.002818], [5.368948, -0.856449, 7.276758], [7.402101, -2.33113, 7.333905], [4.412896, 6.1249, 7.211365], [6.375107, 4.628854, 7.249674], [3.410075, 0.619224, 7.225057], [4.567113, 4.312622, 5.553899], [1.626626, 0.476621, 5.497094], [3.678438, -1.16762, 5.405321], [8.206564, 4.855279, 5.591549], [5.165029, 0.926447, 5.569053]]}}, {"cell": "Σ5(100) twist boundary with one I", "site": "in place of one Co, 0.1 Å from site 5, 12 neighbours at 2.63–2.72 Å and the next at 3.43", "energy_from_the_grain_eV": -1.151, "dft_version": "0.2.0", "k_mesh": [4, 4, 2], "energy_eV": -515539.0189172623, "stress_GPa": [[0.2413, -0.0043, 0.0502], [-0.0043, 0.2472, -0.0966], [0.0502, -0.0966, -1.1064]], "total_site_moment_bohr_magnetons": 192.75, "start_made_by": "relaxation in the learned potential PET-OMat", "start_angstrom": {"symbols": ["Co", "Co", "Co", "Co", "Co", "Co", "Co", "Co", "Co", "Co", "Co", "Co", "Co", "Co", "Co", "Co", "Co", "Co", "Co", "Co", "Co", "Co", "I", "Co", "Co", "Co", "Co", "Co", "Co", "Co", "Co", "Co", "Co", "Co", "Co", "Co", "Co", "Co", "Co", "Co", "Co", "Co", "Co", "Co", "Co", "Co", "Co", "Co", "Co", "Co", "Co", "Co", "Co", "Co", "Co", "Co", "Co", "Co", "Co", "Co", "Co", "Co", "Co", "Co", "Co", "Co", "Co", "Co", "Co", "Co", "Co", "Co", "Co", "Co", "Co", "Co", "Co", "Co", "Co", "Co", "Co", "Co", "Co", "Co", "Co", "Co", "Co", "Co", "Co", "Co", "Co", "Co", "Co", "Co", "Co", "Co", "Co", "Co", "Co", "Co"], "cell": [[7.453895, -2.484632, 0.0], [2.484632, 7.453895, 0.0], [0.041411, -0.082821, 18.012229]], "positions": [[7.580579, 2.420734, 14.551706], [2.431288, 2.406281, 14.549246], [2.545363, 4.8115, 14.533636], [4.99907, 2.439768, 14.382333], [7.505432, 0.018239, 14.563757], [8.764261, 3.669654, 16.226347], [3.781804, 3.638789, 16.229345], [6.240339, 1.196765, 16.217537], [1.262515, 1.161948, 16.245893], [1.291789, 3.664981, 16.330943], [2.486437, 7.466799, -0.00322], [7.438167, 0.020975, -0.018404], [7.450062, 2.526525, -0.015756], [2.497702, 2.469183, -0.015758], [2.508508, 4.981453, -0.016319], [1.279973, 1.292268, 1.69007], [1.247711, 3.739462, 1.662502], [8.664521, 3.701356, 1.69497], [3.729234, 3.695336, 1.752338], [6.21819, 1.299236, 1.756908], [2.405761, 2.445823, 3.458742], [2.500678, 4.74199, 3.526127], [2.483866, 7.464621, 3.718267], [7.450046, 0.242551, 3.523948], [7.541001, 2.541032, 3.45934], [2.784866, 5.791042, 12.485159], [7.146247, -0.805538, 12.48803], [6.651301, 2.812712, 12.503858], [8.708897, 1.229484, 12.651796], [3.304902, 2.201574, 12.474105], [6.982592, 1.018054, 10.816355], [1.481382, 2.016802, 10.799342], [8.462827, 2.972809, 10.810551], [2.962478, 3.978086, 10.797771], [7.464925, -2.470689, 10.694944], [8.69804, 1.257072, 9.045906], [3.222312, 2.234233, 9.051566], [2.749865, 5.710453, 9.038134], [7.195719, -0.708292, 9.037508], [6.728072, 2.763673, 9.050301], [2.979145, 3.974994, 7.278336], [4.974429, 2.501001, 7.365593], [6.967037, 1.02751, 7.275533], [1.496435, 2.037699, 7.285646], [8.450731, 2.964488, 7.281501], [7.165145, -0.716231, 5.654863], [6.647722, 2.784378, 5.554846], [8.700147, 1.256351, 5.421336], [3.300475, 2.221688, 5.556482], [2.781531, 5.718797, 5.65318], [2.607062, -0.066958, 14.552171], [7.404083, 4.893623, 14.549543], [5.0308, -0.159887, 14.534248], [2.514448, 7.40928, 14.388527], [5.02024, 4.989279, 14.564173], [3.792145, 1.186172, 16.214261], [6.265165, -1.332416, 16.241498], [3.757135, 6.167506, 16.22951], [6.234352, 3.645472, 16.233989], [6.261334, 6.149483, 16.331184], [4.970923, 2.49747, -0.018571], [4.944753, 4.977229, -0.016514], [2.493787, 0.032672, -0.018037], [7.454644, 4.962881, -0.016796], [5.002176, 0.024872, -0.015064], [6.170719, 3.741512, 1.753153], [6.217053, 6.224131, 1.662926], [3.775309, 1.25257, 1.755866], [6.17826, -1.194575, 1.691623], [3.769261, 6.190849, 1.693811], [7.220921, 4.968329, 3.526876], [5.020756, -0.071297, 3.460324], [4.971136, 2.499865, 3.637427], [4.924885, 5.065049, 3.458532], [2.72384, 0.021064, 3.525135], [5.270956, 0.817928, 12.485663], [4.65963, 4.167528, 12.488877], [1.679624, 0.326438, 12.503069], [3.740051, -1.254943, 12.651959], [8.277238, 4.686895, 12.473533], [4.494901, 5.989145, 10.813948], [6.452647, 4.504316, 10.801674], [3.491984, 0.485139, 10.813126], [5.450369, -0.993535, 10.795445], [4.980389, 2.498796, 10.70973], [3.728877, -1.227704, 9.046143], [8.184674, 4.721467, 9.038252], [5.237531, 0.748224, 9.051834], [4.708311, 4.253985, 9.050757], [1.765808, 0.276198, 9.03714], [5.436376, -0.975463, 7.285563], [7.459035, -2.468295, 7.356811], [4.50922, 5.978608, 7.282621], [6.44715, 4.495224, 7.279111], [3.499301, 0.507098, 7.275698], [4.69285, 4.175452, 5.557049], [1.755352, 0.311867, 5.652448], [3.730044, -1.226184, 5.422389], [8.190874, 4.696191, 5.656134], [5.254278, 0.827818, 5.555135]]}, "relaxed_by_dft_angstrom": {"symbols": ["Co", "Co", "Co", "Co", "Co", "Co", "Co", "Co", "Co", "Co", "Co", "Co", "Co", "Co", "Co", "Co", "Co", "Co", "Co", "Co", "Co", "Co", "I", "Co", "Co", "Co", "Co", "Co", "Co", "Co", "Co", "Co", "Co", "Co", "Co", "Co", "Co", "Co", "Co", "Co", "Co", "Co", "Co", "Co", "Co", "Co", "Co", "Co", "Co", "Co", "Co", "Co", "Co", "Co", "Co", "Co", "Co", "Co", "Co", "Co", "Co", "Co", "Co", "Co", "Co", "Co", "Co", "Co", "Co", "Co", "Co", "Co", "Co", "Co", "Co", "Co", "Co", "Co", "Co", "Co", "Co", "Co", "Co", "Co", "Co", "Co", "Co", "Co", "Co", "Co", "Co", "Co", "Co", "Co", "Co", "Co", "Co", "Co", "Co", "Co"], "cell": [[7.453895, -2.484632, 0.0], [2.484632, 7.453895, 0.0], [0.041411, -0.082821, 18.012229]], "positions": [[7.570098, 2.417635, 14.558652], [2.437917, 2.411153, 14.551687], [2.542943, 4.821769, 14.535101], [4.998283, 2.436655, 14.380876], [7.502106, 0.015129, 14.565048], [8.762535, 3.669907, 16.226536], [3.778177, 3.640437, 16.232125], [6.241052, 1.196845, 16.225186], [1.261557, 1.165782, 16.243926], [1.290977, 3.665177, 16.330857], [2.485367, 7.469473, -0.017242], [7.43966, 0.021373, -0.017265], [7.450344, 2.523618, -0.022105], [2.4957, 2.47525, -0.021732], [2.505072, 4.983843, -0.015265], [1.278621, 1.28811, 1.693547], [1.246443, 3.741589, 1.671621], [8.665594, 3.710766, 1.695673], [3.733229, 3.703176, 1.751925], [6.212369, 1.296467, 1.752997], [2.402719, 2.452956, 3.456244], [2.514057, 4.758777, 3.523049], [2.487782, 7.466937, 3.708623], [7.432417, 0.237622, 3.521981], [7.541425, 2.543392, 3.454109], [2.778905, 5.785286, 12.479097], [7.15579, -0.800954, 12.484943], [6.658757, 2.809629, 12.504189], [8.707738, 1.232976, 12.655874], [3.302569, 2.200515, 12.474184], [6.983433, 1.019333, 10.814176], [1.484904, 2.015921, 10.803331], [8.461839, 2.972043, 10.810608], [2.964147, 3.973857, 10.79698], [7.466199, -2.471946, 10.694964], [8.699819, 1.253849, 9.043683], [3.226317, 2.236726, 9.047888], [2.750218, 5.706087, 9.041229], [7.198642, -0.708703, 9.040887], [6.726207, 2.755967, 9.04604], [2.979548, 3.967997, 7.276092], [4.97428, 2.498756, 7.356465], [6.967942, 1.028003, 7.273111], [1.497948, 2.029573, 7.280596], [8.45062, 2.967037, 7.280097], [7.192298, -0.726478, 5.663465], [6.665054, 2.776293, 5.553064], [8.699735, 1.256797, 5.420229], [3.282359, 2.223031, 5.553876], [2.754936, 5.722777, 5.66431], [2.600852, -0.064285, 14.554984], [7.408085, 4.893036, 14.548626], [5.02532, -0.148523, 14.53831], [2.513913, 7.405816, 14.380944], [5.020026, 4.98543, 14.568203], [3.791023, 1.186294, 16.22022], [6.261664, -1.331207, 16.238728], [3.757413, 6.169083, 16.230907], [6.233077, 3.649244, 16.238015], [6.26016, 6.15033, 16.330907], [4.969961, 2.499919, -0.017794], [4.947924, 4.980129, -0.022988], [2.491545, 0.03233, -0.016483], [7.454103, 4.967031, -0.016368], [4.996501, 0.025038, -0.0203], [6.175558, 3.739465, 1.750548], [6.215361, 6.226669, 1.671959], [3.76878, 1.26022, 1.754298], [6.184286, -1.193346, 1.694155], [3.761407, 6.194038, 1.695131], [7.232693, 4.956954, 3.522871], [5.018419, -0.070429, 3.455408], [4.974054, 2.499119, 3.653642], [4.927603, 5.068258, 3.455069], [2.711853, 0.039002, 3.52252], [5.271521, 0.813192, 12.48438], [4.661624, 4.170824, 12.490598], [1.686819, 0.31557, 12.498514], [3.737931, -1.252987, 12.655756], [8.274683, 4.6933, 12.469272], [4.49621, 5.985494, 10.814748], [6.45119, 4.503358, 10.802384], [3.495695, 0.484588, 10.809978], [5.451762, -0.992344, 10.798027], [4.981811, 2.497567, 10.714576], [3.730723, -1.230622, 9.043679], [8.183891, 4.720574, 9.041864], [5.233895, 0.748639, 9.047307], [4.714937, 4.248613, 9.046909], [1.769082, 0.272417, 9.039966], [5.442901, -0.978381, 7.281732], [7.459548, -2.470191, 7.380994], [4.505329, 5.974232, 7.279013], [6.444398, 4.492579, 7.275447], [3.50452, 0.504037, 7.273765], [4.696951, 4.190136, 5.553334], [1.749545, 0.280358, 5.663471], [3.732048, -1.228144, 5.420199], [8.198622, 4.71762, 5.664549], [5.250308, 0.807532, 5.553539]]}}, {"cell": "Σ5(100) twist boundary with one I", "site": "in place of one Co, 0.2 Å from site 5, 12 neighbours at 2.52–2.84 Å and the next at 3.42", "energy_from_the_grain_eV": -1.131, "dft_version": "0.2.0", "k_mesh": [4, 4, 2], "energy_eV": -515538.9961173989, "stress_GPa": [[0.2542, -0.0798, -0.1715], [-0.0798, 0.3758, 0.1527], [-0.1715, 0.1527, -1.1669]], "total_site_moment_bohr_magnetons": 192.73, "start_made_by": "relaxation in the learned potential PET-OMat", "start_angstrom": {"symbols": ["Co", "Co", "Co", "Co", "Co", "Co", "Co", "Co", "Co", "Co", "Co", "Co", "Co", "Co", "Co", "Co", "Co", "Co", "Co", "Co", "Co", "Co", "Co", "Co", "Co", "Co", "Co", "Co", "Co", "Co", "Co", "Co", "Co", "Co", "Co", "Co", "Co", "Co", "Co", "Co", "Co", "Co", "Co", "Co", "Co", "Co", "Co", "Co", "Co", "Co", "Co", "Co", "Co", "I", "Co", "Co", "Co", "Co", "Co", "Co", "Co", "Co", "Co", "Co", "Co", "Co", "Co", "Co", "Co", "Co", "Co", "Co", "Co", "Co", "Co", "Co", "Co", "Co", "Co", "Co", "Co", "Co", "Co", "Co", "Co", "Co", "Co", "Co", "Co", "Co", "Co", "Co", "Co", "Co", "Co", "Co", "Co", "Co", "Co", "Co"], "cell": [[7.453895, -2.484632, 0.0], [2.484632, 7.453895, 0.0], [0.041411, -0.082821, 18.012229]], "positions": [[7.599171, 2.345219, 14.577081], [2.491162, 2.220709, 14.594382], [2.643122, 4.508584, 14.422278], [5.017805, 2.39642, 14.413014], [7.590135, 0.022188, 14.558308], [8.747467, 3.523682, 16.324475], [3.817798, 3.533196, 16.309081], [6.312775, 1.126257, 16.264277], [1.374354, 1.114879, 16.392706], [1.367521, 3.581451, 16.366543], [2.533475, 7.375265, 0.033598], [7.495627, -0.056606, 0.049711], [7.509497, 2.432894, 0.042734], [2.55604, 2.382856, 0.052796], [2.561816, 4.898259, 0.045976], [1.275297, 1.15114, 1.783476], [1.313089, 3.664989, 1.719128], [8.776392, 3.658942, 1.822309], [3.793918, 3.635942, 1.809002], [6.254047, 1.188027, 1.832276], [2.443592, 2.394793, 3.485746], [2.570245, 4.805851, 3.534685], [2.506614, 7.409197, 3.648863], [7.531568, 0.002662, 3.464388], [7.583455, 2.414466, 3.492131], [2.691212, 5.763516, 12.355785], [7.060306, -0.639425, 12.409715], [6.62238, 2.894529, 12.533335], [8.639818, 1.277775, 12.599571], [3.258556, 2.371126, 12.462386], [6.899556, 1.113623, 10.780598], [1.435886, 2.114007, 10.751906], [8.384209, 3.045234, 10.757397], [2.919779, 4.061223, 10.720698], [7.429373, -2.369944, 10.707692], [8.635083, 1.341863, 8.995586], [3.171941, 2.318835, 8.990126], [2.696044, 5.812415, 9.00724], [7.141437, -0.61816, 9.005456], [6.673613, 2.850987, 8.990745], [2.905968, 4.073913, 7.260748], [4.934121, 2.597669, 7.328564], [6.92384, 1.112014, 7.217651], [1.426634, 2.106148, 7.244183], [8.40516, 3.064736, 7.230074], [7.08234, -0.71119, 5.554388], [6.60486, 2.91648, 5.512863], [8.65674, 1.303118, 5.395107], [3.255722, 2.309178, 5.58262], [2.723825, 5.877144, 5.560914], [2.802745, -0.162194, 14.561651], [7.316018, 4.811702, 14.50757], [5.136563, -0.217292, 14.520606], [2.539784, 7.279939, 14.353824], [5.050094, 4.887695, 14.618008], [3.881048, 1.083259, 16.285158], [6.270582, -1.351812, 16.353329], [3.858354, 6.018418, 16.334463], [6.271046, 3.569912, 16.307519], [6.328314, 6.064091, 16.384105], [5.028391, 2.406921, 0.050471], [5.000564, 4.894131, 0.047083], [2.552925, -0.063007, 0.051041], [7.513355, 4.870704, 0.048363], [5.062787, -0.060646, 0.04885], [6.248887, 3.635196, 1.796445], [6.284165, 6.147599, 1.718174], [3.807452, 1.176203, 1.834392], [6.277478, -1.336401, 1.796659], [3.768105, 6.15776, 1.81773], [7.414688, 4.882436, 3.487128], [5.056594, -0.165898, 3.533788], [4.99251, 2.441571, 3.655733], [5.044227, 4.975363, 3.463775], [2.609689, -0.073155, 3.487951], [5.172733, 0.90377, 12.477974], [4.628616, 4.276869, 12.475794], [1.732271, 0.447896, 12.476488], [3.700097, -1.193296, 12.611357], [8.161987, 4.801951, 12.354494], [4.452101, 6.080774, 10.789519], [6.395384, 4.575895, 10.750517], [3.433827, 0.599882, 10.785382], [5.374871, -0.886695, 10.723234], [4.934385, 2.596797, 10.687014], [3.664132, -1.134407, 9.000217], [8.138554, 4.810251, 9.004671], [5.178793, 0.844844, 8.992662], [4.655723, 4.35004, 8.993749], [1.712282, 0.366336, 9.006943], [5.392376, -0.89855, 7.26149], [7.420173, -2.372823, 7.34099], [4.438215, 6.084804, 7.219947], [6.39904, 4.595367, 7.245391], [3.43271, 0.577733, 7.223693], [4.598265, 4.262309, 5.554527], [1.632965, 0.431216, 5.509271], [3.68761, -1.182327, 5.393304], [8.227881, 4.791633, 5.584204], [5.20833, 0.904935, 5.560082]]}, "relaxed_by_dft_angstrom": {"symbols": ["Co", "Co", "Co", "Co", "Co", "Co", "Co", "Co", "Co", "Co", "Co", "Co", "Co", "Co", "Co", "Co", "Co", "Co", "Co", "Co", "Co", "Co", "Co", "Co", "Co", "Co", "Co", "Co", "Co", "Co", "Co", "Co", "Co", "Co", "Co", "Co", "Co", "Co", "Co", "Co", "Co", "Co", "Co", "Co", "Co", "Co", "Co", "Co", "Co", "Co", "Co", "Co", "Co", "I", "Co", "Co", "Co", "Co", "Co", "Co", "Co", "Co", "Co", "Co", "Co", "Co", "Co", "Co", "Co", "Co", "Co", "Co", "Co", "Co", "Co", "Co", "Co", "Co", "Co", "Co", "Co", "Co", "Co", "Co", "Co", "Co", "Co", "Co", "Co", "Co", "Co", "Co", "Co", "Co", "Co", "Co", "Co", "Co", "Co", "Co"], "cell": [[7.453895, -2.484632, 0.0], [2.484632, 7.453895, 0.0], [0.041411, -0.082821, 18.012229]], "positions": [[7.579786, 2.353006, 14.594245], [2.490639, 2.220591, 14.583735], [2.645338, 4.525521, 14.429857], [5.01744, 2.413388, 14.399132], [7.596194, 0.022414, 14.555881], [8.746976, 3.531742, 16.330134], [3.814777, 3.541786, 16.31223], [6.304992, 1.124442, 16.263946], [1.372406, 1.113415, 16.387976], [1.360569, 3.584177, 16.367961], [2.531022, 7.386375, 0.046265], [7.494958, -0.050707, 0.043132], [7.504238, 2.432364, 0.050574], [2.555028, 2.388213, 0.057929], [2.557571, 4.907107, 0.051097], [1.271579, 1.162922, 1.783429], [1.306547, 3.670441, 1.714571], [8.771542, 3.665855, 1.828198], [3.788514, 3.643625, 1.800784], [6.251004, 1.197574, 1.831049], [2.444931, 2.405245, 3.486414], [2.567042, 4.817299, 3.529022], [2.504312, 7.431901, 3.656418], [7.529991, 0.009054, 3.466144], [7.566979, 2.417935, 3.48688], [2.678728, 5.759322, 12.334534], [7.072153, -0.650164, 12.409829], [6.635173, 2.875842, 12.53008], [8.635315, 1.28163, 12.600324], [3.247182, 2.381001, 12.45529], [6.902468, 1.106531, 10.785801], [1.437701, 2.106781, 10.755609], [8.385452, 3.043662, 10.757816], [2.926699, 4.054176, 10.721034], [7.427754, -2.368299, 10.684107], [8.637567, 1.332166, 8.996405], [3.177772, 2.316351, 8.994897], [2.696586, 5.804939, 9.003848], [7.145588, -0.620206, 9.002068], [6.675969, 2.839077, 8.991663], [2.912281, 4.06144, 7.264829], [4.936678, 2.587895, 7.325502], [6.928031, 1.104934, 7.214219], [1.431921, 2.097698, 7.244119], [8.408857, 3.054714, 7.228011], [7.091654, -0.713534, 5.554473], [6.614982, 2.903754, 5.521284], [8.674885, 1.28949, 5.392755], [3.256701, 2.301559, 5.581284], [2.714551, 5.86045, 5.567453], [2.783134, -0.150033, 14.570793], [7.316912, 4.801219, 14.518934], [5.140033, -0.206281, 14.519589], [2.524616, 7.257289, 14.356621], [5.043943, 4.894262, 14.626621], [3.877819, 1.096416, 16.282531], [6.279275, -1.354797, 16.336963], [3.851722, 6.027642, 16.343398], [6.270464, 3.577329, 16.314221], [6.327297, 6.077732, 16.378995], [5.022839, 2.415432, 0.048824], [5.004306, 4.904024, 0.054776], [2.549525, -0.057107, 0.050935], [7.515987, 4.88092, 0.047142], [5.059176, -0.052708, 0.051081], [6.24498, 3.648066, 1.790845], [6.279457, 6.156708, 1.713695], [3.806091, 1.182924, 1.83454], [6.272127, -1.32807, 1.795706], [3.763727, 6.168406, 1.821749], [7.41479, 4.888941, 3.48989], [5.051356, -0.150763, 3.52689], [4.989101, 2.466256, 3.65906], [5.045747, 4.981657, 3.462538], [2.597897, -0.065092, 3.486412], [5.15845, 0.881371, 12.469315], [4.642771, 4.286516, 12.482093], [1.740027, 0.428059, 12.471397], [3.704721, -1.198006, 12.61252], [8.167066, 4.815944, 12.353235], [4.455261, 6.075334, 10.788639], [6.39452, 4.571411, 10.755286], [3.438287, 0.594044, 10.783474], [5.379998, -0.896897, 10.727011], [4.936236, 2.590781, 10.685386], [3.669085, -1.145295, 8.998626], [8.1433, 4.805073, 9.002422], [5.176062, 0.840542, 8.993831], [4.66573, 4.343962, 8.996206], [1.717876, 0.358455, 9.001848], [5.398119, -0.906909, 7.260112], [7.422239, -2.382966, 7.342488], [4.4426, 6.073399, 7.214374], [6.401816, 4.585658, 7.248422], [3.439752, 0.567721, 7.223957], [4.60043, 4.259647, 5.550461], [1.643053, 0.410252, 5.523035], [3.704711, -1.198355, 5.391054], [8.228812, 4.789212, 5.584968], [5.203802, 0.889556, 5.563898]]}}], "run_times": ["r²SCAN equation of state in the DFT code (1 atoms): 20 s on 16 vCPUs (Intel Xeon).", "vibrations with the learned potential PET-OMat (108 atoms): 93 s on 16 vCPUs (AMD EPYC).", "search for sites, and vibrations, with the learned potential PET-OMat, 4 runs (88 to 108 atoms): 91 to 223 s each on 16 vCPUs (AMD EPYC, Intel Xeon).", "r²SCAN relaxation, 2 runs (108 atoms): 507 to 1,643 s each on 16 vCPUs (AMD EPYC).", "search for the boundary's structure with the learned potential PET-OMat, 3 runs (88 to 100 atoms): 51 to 63 s each on 16 vCPUs (AMD EPYC).", "r²SCAN relaxation, 12 runs (88 to 100 atoms): 666 to 4,913 s each on 60 vCPUs (AMD EPYC, Intel Xeon)."]}